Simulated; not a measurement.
{"material": "Zn in Cu at 650 K", "family": "solutes at the grain boundaries of a chip's metals", "design": {"metal": "Cu", "solute": "Zn", "kelvin": 650}, "subject": "A solute's segregation to high-angle grain boundaries of a metal", "method": "The DFT code: r²SCAN with PAW at 420 eV and Gaussian smearing of 0.2 eV, extrapolated to none, with spin where the host is Ni, and a starting spin on solutes that may keep one. One solute lies in a cube of 108 atoms, or at one of three high-angle boundaries in a periodic bicrystal of 88 to 100. The learned potential PET-OMat (or PET-MAD, for O and F in Ni) picks up to four sites at each, and DFT relaxes them. The boundaries' widths, the harmonic vibrations and the thermal expansion come from such a potential. White and Coghlan's isotherm combines the sites. Each energy is corrected, from DFT's stress, for the strain that the cell would release if the grain could swell or the boundary widen. The boundary's stiffness is the potential's.", "check_against_measurements": {"summary": "Fourteen pairs, eleven in Cu or Ni and one each in Al, Pt and Nb, were compared with tracer diffusion, Auger spectra, microanalysis and boundary energies (among them Divinski and co-workers' on Ag, Bi, Ge and Ni in Cu), whose methods can differ by 0.3 eV, and by 0.9 for Fe in Cu. The change between two solutes, which was tested only in Cu and Ni, was 0.28 eV off, against 0.46 for predicting no change (in Cu alone, 0.27 against 0.34), with 17 of 18 large changes in the right direction, and our values were on average 0.2 eV too strong, and up to 0.5, or 0.7 for Co in Nb, a metal that isn't offered because one of our boundaries in it is unsound. The measured values were about 0.6 of ours, so the error grows with the strength, and none stronger than −1.1 eV was checked outside Fe. In Fe, which isn't offered, ten pairs did worse than predicting no change (0.55 against 0.35). Six more pairs, whose measurements are probably only bounds, came out 0.2 to 0.7 eV stronger than those, and nothing checks a solute in Ag, the deepest site or the added volume. The clean boundaries' energies, which the reports print, failed a check against hot metals (0.92 J/m² in Cu, against 0.63).", "properties": {"free energy of segregation to the boundaries": {"bar": "missed, with an error in a change of 0.28 eV on the fourteen pairs that we picked after seeing the measurements and before calculating, which is just at the bar and beats the 0.46 of predicting no change, and of 0.47 eV, with 12 of 18 large changes in the right direction, under the rules as first written, where predicting no change gives 0.39", "least_change_taken_as_resolved": "0.55 eV"}}, "failed": {"a clean boundary's energy": "an error in a change of 0.60 in the logarithm, against a bar of 0.30 and 0.50 for predicting no change"}}, "limits": "Three ordered boundaries stand for a polycrystal's. The sites fill independently, so solutes neither attract nor repel one another, beyond their own images 7 to 10 Å away. Whether the solute would dissolve or precipitate isn't tested. A site is set aside if the boundary rebuilds around it and stays so without the solute. In the small cell one grain can slide about 1 Å towards a solute. Such sites are kept, and their number is rough. A solute with no preference comes out near −0.05 eV, since the sites that are counted can make several monolayers. A solute with spin starts from one state in each cell, and no lower one is sought. In test cells of non-magnetic metals, of which only Cu's had a grain boundary, other starts lowered none by more than 0.13 eV, except Co in Au (0.7 eV).", "values": [{"property": "volume that one dissolved atom adds", "value": 1.905, "unit": "Å³"}, {"property": "free energy of segregation to the boundaries", "value": -0.135, "unit": "eV"}, {"property": "segregation energy at the deepest site that was calculated", "value": -0.183, "unit": "eV"}], "free_energy_of_segregation_eV_by_kelvin": {"400": -0.122, "500": -0.127, "600": -0.132, "700": -0.138, "800": -0.144, "900": -0.151}, "report": "Cu is fcc here, with a = 3.577 Å and a bulk modulus of 163 GPa.\nIn the grain, Zn (in place of one Cu, 12 neighbours at 2.55 Å and the next at 3.58) changes the volume by +1.90 Å³, or +17% of one Cu atom's. The learned potential PET-OMat relaxed that cell, and r²SCAN's forces on it were too small to ask for a further step.\nThe energy to move one Zn from the grain to each site, without vibrations, so that a negative one attracts it. The learned potential PET-OMat picked and first relaxed these sites, and r²SCAN in the DFT code relaxed them further wherever its forces asked for that. A site's number names a place in that clean boundary, and is the same for every solute in this metal. Its count can take in other sites that are nearly alike.\n  Σ5(210) tilt, clean 1.04 J/m² at 0 K:\n    -0.18 eV, counted as 7.0 sites/nm² (in place of one Cu, 0.0 Å from site 3, 12 neighbours at 2.61–2.73 Å and the next at 3.53)\n    -0.12 eV, counted as 14.0 sites/nm² (in place of one Cu, 0.0 Å from site 1, with like sites only 2.27 Å apart, 10 neighbours at 2.29–2.68 Å and the next at 3.45)\n    -0.11 eV, counted as 14.0 sites/nm² (in place of one Cu, 0.1 Å from site 2, 11 neighbours at 2.46–2.71 Å and the next at 3.27)\n    +0.17 eV, counted as 7.0 sites/nm² (interstitial, 11 neighbours at 2.28–2.99 Å and the next at 3.50)\n  Σ9(221) tilt, clean 0.86 J/m² at 0 K:\n    -0.07 eV, counted as 10.4 sites/nm² (in place of one Cu, 0.0 Å from site 5, with like sites only 2.53 Å apart, 11 neighbours at 2.50–2.61 Å and the next at 3.04)\n    -0.06 eV, counted as 10.4 sites/nm² (in place of one Cu, 0.0 Å from site 2, with like sites only 2.53 Å apart, 10 neighbours at 2.39–2.54 Å and the next at 3.43)\n    -0.06 eV, counted as 10.4 sites/nm² (in place of one Cu, 0.1 Å from site 4, with like sites only 2.53 Å apart, 11 neighbours at 2.38–2.91 Å and the next at 3.45)\n  Σ5(100) twist, clean 0.87 J/m² at 0 K:\n    -0.12 eV, counted as 6.3 sites/nm² (in place of one Cu, 0.0 Å from site 2, 12 neighbours at 2.62–2.65 Å and the next at 3.52)\n    -0.07 eV, counted as 25.0 sites/nm² (in place of one Cu, 0.1 Å from site 1, with like sites only 2.35 Å apart, 10 neighbours at 2.37–2.66 Å and the next at 3.12)\n    -0.03 eV, counted as 31.3 sites/nm² (in place of one Cu, 0.0 Å from site 3, with like sites only 2.49 Å apart, 12 neighbours at 2.48–2.65 Å and the next at 3.51)\nTo the three boundaries together, at 650 K and a quarter of a monolayer, the free energy of segregation is -0.13 eV. It would be -0.15 without the vibrations and thermal expansion, which are the learned potential's, on the structures that it relaxed.", "cells": [{"cell": "clean grain", "dft_version": "0.2.0", "k_mesh": [6, 6, 6], "energy_eV": -716173.368090774, "stress_GPa": [[-0.0239, 0.0, -0.0], [0.0, -0.0239, -0.0], [-0.0, -0.0, -0.0239]], "total_site_moment_bohr_magnetons": 0.0, "start_made_by": "the ideal lattice", "start_angstrom": {"symbols": ["Cu", "Cu", "Cu", "Cu", "Cu", "Cu", "Cu", "Cu", "Cu", "Cu", "Cu", "Cu", "Cu", "Cu", "Cu", "Cu", "Cu", "Cu", "Cu", "Cu", "Cu", "Cu", "Cu", "Cu", "Cu", "Cu", "Cu", "Cu", "Cu", "Cu", "Cu", "Cu", "Cu", "Cu", "Cu", "Cu", "Cu", "Cu", "Cu", "Cu", "Cu", "Cu", "Cu", "Cu", "Cu", "Cu", "Cu", "Cu", "Cu", "Cu", "Cu", "Cu", "Cu", "Cu", "Cu", "Cu", "Cu", "Cu", "Cu", "Cu", "Cu", "Cu", "Cu", "Cu", "Cu", "Cu", "Cu", "Cu", "Cu", "Cu", "Cu", "Cu", "Cu", "Cu", "Cu", "Cu", "Cu", "Cu", "Cu", "Cu", "Cu", "Cu", "Cu", "Cu", "Cu", "Cu", "Cu", "Cu", "Cu", "Cu", "Cu", "Cu", "Cu", "Cu", "Cu", "Cu", "Cu", "Cu", "Cu", "Cu", "Cu", "Cu", "Cu", "Cu", "Cu", "Cu", "Cu", "Cu"], "cell": [[10.7304, 0.0, 0.0], [0.0, 10.7304, 0.0], [0.0, 0.0, 10.7304]], "positions": [[0.0, 0.0, 0.0], [0.0, 1.7884, 1.7884], [1.7884, 0.0, 1.7884], [1.7884, 1.7884, 0.0], [0.0, 0.0, 3.5768], [0.0, 1.7884, 5.3652], [1.7884, 0.0, 5.3652], [1.7884, 1.7884, 3.5768], [0.0, 0.0, 7.1536], [0.0, 1.7884, 8.942], [1.7884, 0.0, 8.942], [1.7884, 1.7884, 7.1536], [0.0, 3.5768, 0.0], [0.0, 5.3652, 1.7884], [1.7884, 3.5768, 1.7884], [1.7884, 5.3652, 0.0], [0.0, 3.5768, 3.5768], [0.0, 5.3652, 5.3652], [1.7884, 3.5768, 5.3652], [1.7884, 5.3652, 3.5768], [0.0, 3.5768, 7.1536], [0.0, 5.3652, 8.942], [1.7884, 3.5768, 8.942], [1.7884, 5.3652, 7.1536], [0.0, 7.1536, 0.0], [0.0, 8.942, 1.7884], [1.7884, 7.1536, 1.7884], [1.7884, 8.942, 0.0], [0.0, 7.1536, 3.5768], [0.0, 8.942, 5.3652], [1.7884, 7.1536, 5.3652], [1.7884, 8.942, 3.5768], [0.0, 7.1536, 7.1536], [0.0, 8.942, 8.942], [1.7884, 7.1536, 8.942], [1.7884, 8.942, 7.1536], [3.5768, 0.0, 0.0], [3.5768, 1.7884, 1.7884], [5.3652, 0.0, 1.7884], [5.3652, 1.7884, 0.0], [3.5768, 0.0, 3.5768], [3.5768, 1.7884, 5.3652], [5.3652, 0.0, 5.3652], [5.3652, 1.7884, 3.5768], [3.5768, 0.0, 7.1536], [3.5768, 1.7884, 8.942], [5.3652, 0.0, 8.942], [5.3652, 1.7884, 7.1536], [3.5768, 3.5768, 0.0], [3.5768, 5.3652, 1.7884], [5.3652, 3.5768, 1.7884], [5.3652, 5.3652, 0.0], [3.5768, 3.5768, 3.5768], [3.5768, 5.3652, 5.3652], [5.3652, 3.5768, 5.3652], [5.3652, 5.3652, 3.5768], [3.5768, 3.5768, 7.1536], [3.5768, 5.3652, 8.942], [5.3652, 3.5768, 8.942], [5.3652, 5.3652, 7.1536], [3.5768, 7.1536, 0.0], [3.5768, 8.942, 1.7884], [5.3652, 7.1536, 1.7884], [5.3652, 8.942, 0.0], [3.5768, 7.1536, 3.5768], [3.5768, 8.942, 5.3652], [5.3652, 7.1536, 5.3652], [5.3652, 8.942, 3.5768], [3.5768, 7.1536, 7.1536], [3.5768, 8.942, 8.942], [5.3652, 7.1536, 8.942], [5.3652, 8.942, 7.1536], [7.1536, 0.0, 0.0], [7.1536, 1.7884, 1.7884], [8.942, 0.0, 1.7884], [8.942, 1.7884, 0.0], [7.1536, 0.0, 3.5768], [7.1536, 1.7884, 5.3652], [8.942, 0.0, 5.3652], [8.942, 1.7884, 3.5768], [7.1536, 0.0, 7.1536], [7.1536, 1.7884, 8.942], [8.942, 0.0, 8.942], [8.942, 1.7884, 7.1536], [7.1536, 3.5768, 0.0], [7.1536, 5.3652, 1.7884], [8.942, 3.5768, 1.7884], [8.942, 5.3652, 0.0], [7.1536, 3.5768, 3.5768], [7.1536, 5.3652, 5.3652], [8.942, 3.5768, 5.3652], [8.942, 5.3652, 3.5768], [7.1536, 3.5768, 7.1536], [7.1536, 5.3652, 8.942], [8.942, 3.5768, 8.942], [8.942, 5.3652, 7.1536], [7.1536, 7.1536, 0.0], [7.1536, 8.942, 1.7884], [8.942, 7.1536, 1.7884], [8.942, 8.942, 0.0], [7.1536, 7.1536, 3.5768], [7.1536, 8.942, 5.3652], [8.942, 7.1536, 5.3652], [8.942, 8.942, 3.5768], [7.1536, 7.1536, 7.1536], [7.1536, 8.942, 8.942], [8.942, 7.1536, 8.942], [8.942, 8.942, 7.1536]]}, "relaxed_by_dft_angstrom": {"symbols": ["Cu", "Cu", "Cu", "Cu", "Cu", "Cu", "Cu", "Cu", "Cu", "Cu", "Cu", "Cu", "Cu", "Cu", "Cu", "Cu", "Cu", "Cu", "Cu", "Cu", "Cu", "Cu", "Cu", "Cu", "Cu", "Cu", "Cu", "Cu", "Cu", "Cu", "Cu", "Cu", "Cu", "Cu", "Cu", "Cu", "Cu", "Cu", "Cu", "Cu", "Cu", "Cu", "Cu", "Cu", "Cu", "Cu", "Cu", "Cu", "Cu", "Cu", "Cu", "Cu", "Cu", "Cu", "Cu", "Cu", "Cu", "Cu", "Cu", "Cu", "Cu", "Cu", "Cu", "Cu", "Cu", "Cu", "Cu", "Cu", "Cu", "Cu", "Cu", "Cu", "Cu", "Cu", "Cu", "Cu", "Cu", "Cu", "Cu", "Cu", "Cu", "Cu", "Cu", "Cu", "Cu", "Cu", "Cu", "Cu", "Cu", "Cu", "Cu", "Cu", "Cu", "Cu", "Cu", "Cu", "Cu", "Cu", "Cu", "Cu", "Cu", "Cu", "Cu", "Cu", "Cu", "Cu", "Cu", "Cu"], "cell": [[10.7304, 0.0, 0.0], [0.0, 10.7304, 0.0], [0.0, 0.0, 10.7304]], "positions": [[-0.0, -0.0, -0.0], [-0.0, 1.7884, 1.7884], [1.7884, -0.0, 1.7884], [1.7884, 1.7884, -0.0], [-0.0, -0.0, 3.5768], [-0.0, 1.7884, 5.3652], [1.7884, -0.0, 5.3652], [1.7884, 1.7884, 3.5768], [-0.0, -0.0, 7.1536], [-0.0, 1.7884, 8.942], [1.7884, -0.0, 8.942], [1.7884, 1.7884, 7.1536], [-0.0, 3.5768, -0.0], [-0.0, 5.3652, 1.7884], [1.7884, 3.5768, 1.7884], [1.7884, 5.3652, -0.0], [-0.0, 3.5768, 3.5768], [-0.0, 5.3652, 5.3652], [1.7884, 3.5768, 5.3652], [1.7884, 5.3652, 3.5768], [-0.0, 3.5768, 7.1536], [-0.0, 5.3652, 8.942], [1.7884, 3.5768, 8.942], [1.7884, 5.3652, 7.1536], [-0.0, 7.1536, -0.0], [-0.0, 8.942, 1.7884], [1.7884, 7.1536, 1.7884], [1.7884, 8.942, -0.0], [-0.0, 7.1536, 3.5768], [-0.0, 8.942, 5.3652], [1.7884, 7.1536, 5.3652], [1.7884, 8.942, 3.5768], [-0.0, 7.1536, 7.1536], [-0.0, 8.942, 8.942], [1.7884, 7.1536, 8.942], [1.7884, 8.942, 7.1536], [3.5768, -0.0, -0.0], [3.5768, 1.7884, 1.7884], [5.3652, -0.0, 1.7884], [5.3652, 1.7884, -0.0], [3.5768, -0.0, 3.5768], [3.5768, 1.7884, 5.3652], [5.3652, -0.0, 5.3652], [5.3652, 1.7884, 3.5768], [3.5768, -0.0, 7.1536], [3.5768, 1.7884, 8.942], [5.3652, -0.0, 8.942], [5.3652, 1.7884, 7.1536], [3.5768, 3.5768, -0.0], [3.5768, 5.3652, 1.7884], [5.3652, 3.5768, 1.7884], [5.3652, 5.3652, -0.0], [3.5768, 3.5768, 3.5768], [3.5768, 5.3652, 5.3652], [5.3652, 3.5768, 5.3652], [5.3652, 5.3652, 3.5768], [3.5768, 3.5768, 7.1536], [3.5768, 5.3652, 8.942], [5.3652, 3.5768, 8.942], [5.3652, 5.3652, 7.1536], [3.5768, 7.1536, -0.0], [3.5768, 8.942, 1.7884], [5.3652, 7.1536, 1.7884], [5.3652, 8.942, -0.0], [3.5768, 7.1536, 3.5768], [3.5768, 8.942, 5.3652], [5.3652, 7.1536, 5.3652], [5.3652, 8.942, 3.5768], [3.5768, 7.1536, 7.1536], [3.5768, 8.942, 8.942], [5.3652, 7.1536, 8.942], [5.3652, 8.942, 7.1536], [7.1536, -0.0, -0.0], [7.1536, 1.7884, 1.7884], [8.942, -0.0, 1.7884], [8.942, 1.7884, -0.0], [7.1536, -0.0, 3.5768], [7.1536, 1.7884, 5.3652], [8.942, -0.0, 5.3652], [8.942, 1.7884, 3.5768], [7.1536, -0.0, 7.1536], [7.1536, 1.7884, 8.942], [8.942, -0.0, 8.942], [8.942, 1.7884, 7.1536], [7.1536, 3.5768, -0.0], [7.1536, 5.3652, 1.7884], [8.942, 3.5768, 1.7884], [8.942, 5.3652, -0.0], [7.1536, 3.5768, 3.5768], [7.1536, 5.3652, 5.3652], [8.942, 3.5768, 5.3652], [8.942, 5.3652, 3.5768], [7.1536, 3.5768, 7.1536], [7.1536, 5.3652, 8.942], [8.942, 3.5768, 8.942], [8.942, 5.3652, 7.1536], [7.1536, 7.1536, -0.0], [7.1536, 8.942, 1.7884], [8.942, 7.1536, 1.7884], [8.942, 8.942, -0.0], [7.1536, 7.1536, 3.5768], [7.1536, 8.942, 5.3652], [8.942, 7.1536, 5.3652], [8.942, 8.942, 3.5768], [7.1536, 7.1536, 7.1536], [7.1536, 8.942, 8.942], [8.942, 7.1536, 8.942], [8.942, 8.942, 7.1536]]}}, {"cell": "grain with one Zn", "site": "in place of one Cu, 12 neighbours at 2.55 Å and the next at 3.58", "energy_from_the_grain_eV": 0.0, "k_mesh": [6, 6, 6], "energy_eV": -712868.0774101535, "stress_GPa": [[-0.2755, 0.0, -0.0], [0.0, -0.2755, -0.0], [-0.0, -0.0, -0.2755]], "total_site_moment_bohr_magnetons": 0.0, "start_made_by": "relaxation in the learned potential PET-OMat", "start_angstrom": {"symbols": ["Zn", "Cu", "Cu", "Cu", "Cu", "Cu", "Cu", "Cu", "Cu", "Cu", "Cu", "Cu", "Cu", "Cu", "Cu", "Cu", "Cu", "Cu", "Cu", "Cu", "Cu", "Cu", "Cu", "Cu", "Cu", "Cu", "Cu", "Cu", "Cu", "Cu", "Cu", "Cu", "Cu", "Cu", "Cu", "Cu", "Cu", "Cu", "Cu", "Cu", "Cu", "Cu", "Cu", "Cu", "Cu", "Cu", "Cu", "Cu", "Cu", "Cu", "Cu", "Cu", "Cu", "Cu", "Cu", "Cu", "Cu", "Cu", "Cu", "Cu", "Cu", "Cu", "Cu", "Cu", "Cu", "Cu", "Cu", "Cu", "Cu", "Cu", "Cu", "Cu", "Cu", "Cu", "Cu", "Cu", "Cu", "Cu", "Cu", "Cu", "Cu", "Cu", "Cu", "Cu", "Cu", "Cu", "Cu", "Cu", "Cu", "Cu", "Cu", "Cu", "Cu", "Cu", "Cu", "Cu", "Cu", "Cu", "Cu", "Cu", "Cu", "Cu", "Cu", "Cu", "Cu", "Cu", "Cu", "Cu"], "cell": [[10.7304, 0.0, 0.0], [0.0, 10.7304, 0.0], [0.0, 0.0, 10.7304]], "positions": [[0.001142, 0.002503, 0.005775], [0.001142, 1.802195, 1.805467], [1.800833, 0.002503, 1.805467], [1.800833, 1.802195, 0.005775], [0.001142, 0.002503, 3.586598], [0.001142, 1.792253, 5.370975], [1.790891, 0.002503, 5.370975], [1.791874, 1.793236, 3.585532], [0.001142, 0.002503, 7.155353], [0.001142, 1.802195, 8.936483], [1.800833, 0.002503, 8.936483], [1.791874, 1.793236, 7.156418], [0.001142, 3.583326, 0.005775], [0.001142, 5.367703, 1.795525], [1.791874, 3.58226, 1.796508], [1.790891, 5.367703, 0.005775], [0.001142, 3.582969, 3.586241], [0.001142, 5.367703, 5.370975], [1.790769, 3.580657, 5.370975], [1.790769, 5.367703, 3.583929], [0.001142, 3.582969, 7.155709], [0.001142, 5.367703, 8.946425], [1.791874, 3.58226, 8.945442], [1.790769, 5.367703, 7.158021], [0.001142, 7.152081, 0.005775], [0.001142, 8.933211, 1.805467], [1.791874, 7.153146, 1.796508], [1.800833, 8.933211, 0.005775], [0.001142, 7.152437, 3.586241], [0.001142, 8.943153, 5.370975], [1.790769, 7.154749, 5.370975], [1.791874, 8.94217, 3.585532], [0.001142, 7.152437, 7.155709], [0.001142, 8.933211, 8.936483], [1.791874, 7.153146, 8.945442], [1.791874, 8.94217, 7.156418], [3.581964, 0.002503, 0.005775], [3.580898, 1.793236, 1.796508], [5.366342, 0.002503, 1.795525], [5.366342, 1.792253, 0.005775], [3.581608, 0.002503, 3.586241], [3.579296, 1.792131, 5.370975], [5.366342, 0.002503, 5.370975], [5.366342, 1.792131, 3.583929], [3.581608, 0.002503, 7.155709], [3.580898, 1.793236, 8.945442], [5.366342, 0.002503, 8.946425], [5.366342, 1.792131, 7.158021], [3.581608, 3.582969, 0.005775], [3.579296, 5.367703, 1.795403], [5.366342, 3.580657, 1.795403], [5.366342, 5.367703, 0.005775], [3.579314, 3.580675, 3.583947], [3.578878, 5.367703, 5.370975], [5.366342, 3.58024, 5.370975], [5.366342, 5.367703, 3.583512], [3.579314, 3.580675, 7.158003], [3.579296, 5.367703, 8.946547], [5.366342, 3.580657, 8.946547], [5.366342, 5.367703, 7.158438], [3.581608, 7.152437, 0.005775], [3.580898, 8.94217, 1.796508], [5.366342, 7.154749, 1.795403], [5.366342, 8.943153, 0.005775], [3.579314, 7.154731, 3.583947], [3.579296, 8.943275, 5.370975], [5.366342, 7.155166, 5.370975], [5.366342, 8.943275, 3.583929], [3.579314, 7.154731, 7.158003], [3.580898, 8.94217, 8.945442], [5.366342, 7.154749, 8.946547], [5.366342, 8.943275, 7.158021], [7.150719, 0.002503, 0.005775], [7.151785, 1.793236, 1.796508], [8.93185, 0.002503, 1.805467], [8.93185, 1.802195, 0.005775], [7.151075, 0.002503, 3.586241], [7.153387, 1.792131, 5.370975], [8.941792, 0.002503, 5.370975], [8.940809, 1.793236, 3.585532], [7.151075, 0.002503, 7.155709], [7.151785, 1.793236, 8.945442], [8.93185, 0.002503, 8.936483], [8.940809, 1.793236, 7.156418], [7.151075, 3.582969, 0.005775], [7.153387, 5.367703, 1.795403], [8.940809, 3.58226, 1.796508], [8.941792, 5.367703, 0.005775], [7.15337, 3.580675, 3.583947], [7.153805, 5.367703, 5.370975], [8.941914, 3.580657, 5.370975], [8.941914, 5.367703, 3.583929], [7.15337, 3.580675, 7.158003], [7.153387, 5.367703, 8.946547], [8.940809, 3.58226, 8.945442], [8.941914, 5.367703, 7.158021], [7.151075, 7.152437, 0.005775], [7.151785, 8.94217, 1.796508], [8.940809, 7.153146, 1.796508], [8.93185, 8.933211, 0.005775], [7.15337, 7.154731, 3.583947], [7.153387, 8.943275, 5.370975], [8.941914, 7.154749, 5.370975], [8.940809, 8.94217, 3.585532], [7.15337, 7.154731, 7.158003], [7.151785, 8.94217, 8.945442], [8.940809, 7.153146, 8.945442], [8.940809, 8.94217, 7.156418]]}, "relaxed_by_dft_angstrom": {"symbols": ["Zn", "Cu", "Cu", "Cu", "Cu", "Cu", "Cu", "Cu", "Cu", "Cu", "Cu", "Cu", "Cu", "Cu", "Cu", "Cu", "Cu", "Cu", "Cu", "Cu", "Cu", "Cu", "Cu", "Cu", "Cu", "Cu", "Cu", "Cu", "Cu", "Cu", "Cu", "Cu", "Cu", "Cu", "Cu", "Cu", "Cu", "Cu", "Cu", "Cu", "Cu", "Cu", "Cu", "Cu", "Cu", "Cu", "Cu", "Cu", "Cu", "Cu", "Cu", "Cu", "Cu", "Cu", "Cu", "Cu", "Cu", "Cu", "Cu", "Cu", "Cu", "Cu", "Cu", "Cu", "Cu", "Cu", "Cu", "Cu", "Cu", "Cu", "Cu", "Cu", "Cu", "Cu", "Cu", "Cu", "Cu", "Cu", "Cu", "Cu", "Cu", "Cu", "Cu", "Cu", "Cu", "Cu", "Cu", "Cu", "Cu", "Cu", "Cu", "Cu", "Cu", "Cu", "Cu", "Cu", "Cu", "Cu", "Cu", "Cu", "Cu", "Cu", "Cu", "Cu", "Cu", "Cu", "Cu", "Cu"], "cell": [[10.7304, 0.0, 0.0], [0.0, 10.7304, 0.0], [0.0, 0.0, 10.7304]], "positions": [[0.001142, 0.002503, 0.005775], [0.001142, 1.802195, 1.805467], [1.800834, 0.002503, 1.805467], [1.800834, 1.802195, 0.005775], [0.001142, 0.002503, 3.586598], [0.001142, 1.792253, 5.370975], [1.790892, 0.002503, 5.370975], [1.791875, 1.793236, 3.585532], [0.001142, 0.002503, 7.155353], [0.001142, 1.802195, 8.936483], [1.800834, 0.002503, 8.936483], [1.791875, 1.793236, 7.156418], [0.001142, 3.583326, 0.005775], [0.001142, 5.367703, 1.795525], [1.791875, 3.58226, 1.796508], [1.790892, 5.367703, 0.005775], [0.001142, 3.582969, 3.586241], [0.001142, 5.367703, 5.370975], [1.79077, 3.580657, 5.370975], [1.79077, 5.367703, 3.583929], [0.001142, 3.582969, 7.155709], [0.001142, 5.367703, 8.946425], [1.791875, 3.58226, 8.945442], [1.79077, 5.367703, 7.158021], [0.001142, 7.152081, 0.005775], [0.001142, 8.933211, 1.805467], [1.791875, 7.153146, 1.796508], [1.800834, 8.933211, 0.005775], [0.001142, 7.152437, 3.586241], [0.001142, 8.943153, 5.370975], [1.79077, 7.154749, 5.370975], [1.791875, 8.94217, 3.585532], [0.001142, 7.152437, 7.155709], [0.001142, 8.933211, 8.936483], [1.791875, 7.153146, 8.945442], [1.791875, 8.94217, 7.156418], [3.581964, 0.002503, 0.005775], [3.580899, 1.793236, 1.796508], [5.366342, 0.002503, 1.795525], [5.366342, 1.792253, 0.005775], [3.581608, 0.002503, 3.586241], [3.579296, 1.792131, 5.370975], [5.366342, 0.002503, 5.370975], [5.366342, 1.792131, 3.583929], [3.581608, 0.002503, 7.155709], [3.580899, 1.793236, 8.945442], [5.366342, 0.002503, 8.946425], [5.366342, 1.792131, 7.158021], [3.581608, 3.582969, 0.005775], [3.579296, 5.367703, 1.795403], [5.366342, 3.580657, 1.795403], [5.366342, 5.367703, 0.005775], [3.579314, 3.580675, 3.583947], [3.578879, 5.367703, 5.370975], [5.366342, 3.58024, 5.370975], [5.366342, 5.367703, 3.583512], [3.579314, 3.580675, 7.158003], [3.579296, 5.367703, 8.946547], [5.366342, 3.580657, 8.946547], [5.366342, 5.367703, 7.158438], [3.581608, 7.152437, 0.005775], [3.580899, 8.94217, 1.796508], [5.366342, 7.154749, 1.795403], [5.366342, 8.943153, 0.005775], [3.579314, 7.154731, 3.583947], [3.579296, 8.943275, 5.370975], [5.366342, 7.155166, 5.370975], [5.366342, 8.943275, 3.583929], [3.579314, 7.154731, 7.158003], [3.580899, 8.94217, 8.945442], [5.366342, 7.154749, 8.946547], [5.366342, 8.943275, 7.158021], [7.150719, 0.002503, 0.005775], [7.151785, 1.793236, 1.796508], [8.93185, 0.002503, 1.805467], [8.93185, 1.802195, 0.005775], [7.151076, 0.002503, 3.586241], [7.153388, 1.792131, 5.370975], [8.941792, 0.002503, 5.370975], [8.940809, 1.793236, 3.585532], [7.151076, 0.002503, 7.155709], [7.151785, 1.793236, 8.945442], [8.93185, 0.002503, 8.936483], [8.940809, 1.793236, 7.156418], [7.151076, 3.582969, 0.005775], [7.153388, 5.367703, 1.795403], [8.940809, 3.58226, 1.796508], [8.941792, 5.367703, 0.005775], [7.15337, 3.580675, 3.583947], [7.153805, 5.367703, 5.370975], [8.941914, 3.580657, 5.370975], [8.941914, 5.367703, 3.583929], [7.15337, 3.580675, 7.158003], [7.153388, 5.367703, 8.946547], [8.940809, 3.58226, 8.945442], [8.941914, 5.367703, 7.158021], [7.151076, 7.152437, 0.005775], [7.151785, 8.94217, 1.796508], [8.940809, 7.153146, 1.796508], [8.93185, 8.933211, 0.005775], [7.15337, 7.154731, 3.583947], [7.153388, 8.943275, 5.370975], [8.941914, 7.154749, 5.370975], [8.940809, 8.94217, 3.585532], [7.15337, 7.154731, 7.158003], [7.151785, 8.94217, 8.945442], [8.940809, 7.153146, 8.945442], [8.940809, 8.94217, 7.156418]]}}, {"cell": "clean Σ5(210) tilt boundary", "dft_version": "0.2.0", "k_mesh": [5, 4, 2], "energy_eV": -583541.2245810655, "stress_GPa": [[1.6863, 0.0022, -0.0422], [0.0022, 2.2322, -0.0148], [-0.0422, -0.0148, 0.4077]], "total_site_moment_bohr_magnetons": 0.0, "start_made_by": "relaxation in the learned potential PET-OMat", "start_angstrom": {"symbols": ["Cu", "Cu", "Cu", "Cu", "Cu", "Cu", "Cu", "Cu", "Cu", "Cu", "Cu", "Cu", "Cu", "Cu", "Cu", "Cu", "Cu", "Cu", "Cu", "Cu", "Cu", "Cu", "Cu", "Cu", "Cu", "Cu", "Cu", "Cu", "Cu", "Cu", "Cu", "Cu", "Cu", "Cu", "Cu", "Cu", "Cu", "Cu", "Cu", "Cu", "Cu", "Cu", "Cu", "Cu", "Cu", "Cu", "Cu", "Cu", "Cu", "Cu", "Cu", "Cu", "Cu", "Cu", "Cu", "Cu", "Cu", "Cu", "Cu", "Cu", "Cu", "Cu", "Cu", "Cu", "Cu", "Cu", "Cu", "Cu", "Cu", "Cu", "Cu", "Cu", "Cu", "Cu", "Cu", "Cu", "Cu", "Cu", "Cu", "Cu", "Cu", "Cu", "Cu", "Cu", "Cu", "Cu", "Cu", "Cu"], "cell": [[7.1536, 0.0, 0.0], [0.0, 7.997968, -0.0], [1.758593, 0.866447, 18.300013]], "positions": [[3.562939, 0.94351, 14.136372], [5.345896, 2.512504, 15.267033], [3.558247, 4.099285, 15.811182], [3.557075, 1.659672, 16.693875], [5.344671, 3.305756, 17.542357], [7.162472, 0.019972, 0.011272], [1.796867, 1.599619, 0.7802], [3.584463, 3.245703, 1.628682], [3.583291, 0.806091, 2.511375], [1.795642, 2.392871, 3.055524], [1.790199, 7.960849, 4.186185], [5.35631, 2.478692, 12.999108], [3.5673, 4.066663, 12.468196], [3.568505, 1.630725, 11.571535], [5.35801, 3.269943, 10.727348], [1.781552, 0.850951, 9.980081], [3.570769, 2.452688, 9.161279], [5.359986, 4.054424, 8.342476], [1.783528, 1.635432, 7.595209], [3.573033, 3.27465, 6.751022], [3.574239, 0.838712, 5.854361], [1.785228, 2.426683, 5.32345], [5.351339, 4.942494, 14.136372], [7.134296, 6.511488, 15.267033], [5.346647, 8.098268, 15.811182], [5.345475, 5.658656, 16.693875], [7.133071, 7.30474, 17.542357], [1.797272, 4.018956, 0.011272], [3.585267, 5.598603, 0.7802], [5.372863, 7.244687, 1.628682], [5.371691, 4.805074, 2.511375], [3.584042, 6.391855, 3.055524], [3.578599, 3.961865, 4.186185], [7.14471, 6.477676, 12.999108], [5.3557, 8.065647, 12.468196], [5.356905, 5.629709, 11.571535], [7.14641, 7.268927, 10.727348], [3.569952, 4.849935, 9.980081], [5.359169, 6.451671, 9.161279], [7.148386, 8.053408, 8.342476], [3.571928, 5.634416, 7.595209], [5.361433, 7.273634, 6.751022], [5.362639, 4.837696, 5.854361], [3.573628, 6.425667, 5.32345], [7.139739, 0.94351, 14.136372], [1.769096, 2.512504, 15.267033], [7.135047, 4.099285, 15.811182], [7.133875, 1.659672, 16.693875], [1.767871, 3.305756, 17.542357], [3.585672, 0.019972, 0.011272], [5.373667, 1.599619, 0.7802], [7.161263, 3.245703, 1.628682], [7.160091, 0.806091, 2.511375], [5.372442, 2.392871, 3.055524], [5.366999, 7.960849, 4.186185], [1.77951, 2.478692, 12.999108], [7.1441, 4.066663, 12.468196], [7.145305, 1.630725, 11.571535], [1.78121, 3.269943, 10.727348], [5.358352, 0.850951, 9.980081], [7.147569, 2.452688, 9.161279], [1.783186, 4.054424, 8.342476], [5.360328, 1.635432, 7.595209], [7.149833, 3.27465, 6.751022], [7.151039, 0.838712, 5.854361], [5.362028, 2.426683, 5.32345], [1.774539, 4.942494, 14.136372], [3.557496, 6.511488, 15.267033], [1.769847, 8.098268, 15.811182], [1.768675, 5.658656, 16.693875], [3.556271, 7.30474, 17.542357], [5.374072, 4.018956, 0.011272], [7.162067, 5.598603, 0.7802], [1.796063, 7.244687, 1.628682], [1.794891, 4.805074, 2.511375], [7.160842, 6.391855, 3.055524], [7.155399, 3.961865, 4.186185], [3.56791, 6.477676, 12.999108], [1.7789, 8.065647, 12.468196], [1.780105, 5.629709, 11.571535], [3.56961, 7.268927, 10.727348], [7.146752, 4.849935, 9.980081], [1.782369, 6.451671, 9.161279], [3.571586, 8.053408, 8.342476], [7.148728, 5.634416, 7.595209], [1.784633, 7.273634, 6.751022], [1.785839, 4.837696, 5.854361], [7.150428, 6.425667, 5.32345]]}, "relaxed_by_dft_angstrom": {"symbols": ["Cu", "Cu", "Cu", "Cu", "Cu", "Cu", "Cu", "Cu", "Cu", "Cu", "Cu", "Cu", "Cu", "Cu", "Cu", "Cu", "Cu", "Cu", "Cu", "Cu", "Cu", "Cu", "Cu", "Cu", "Cu", "Cu", "Cu", "Cu", "Cu", "Cu", "Cu", "Cu", "Cu", "Cu", "Cu", "Cu", "Cu", "Cu", "Cu", "Cu", "Cu", "Cu", "Cu", "Cu", "Cu", "Cu", "Cu", "Cu", "Cu", "Cu", "Cu", "Cu", "Cu", "Cu", "Cu", "Cu", "Cu", "Cu", "Cu", "Cu", "Cu", "Cu", "Cu", "Cu", "Cu", "Cu", "Cu", "Cu", "Cu", "Cu", "Cu", "Cu", "Cu", "Cu", "Cu", "Cu", "Cu", "Cu", "Cu", "Cu", "Cu", "Cu", "Cu", "Cu", "Cu", "Cu", "Cu", "Cu"], "cell": [[7.1536, 0.0, 0.0], [0.0, 7.997968, 0.0], [1.758593, 0.866447, 18.300013]], "positions": [[3.562939, 0.94351, 14.136372], [5.345896, 2.512504, 15.267033], [3.558247, 4.099284, 15.811182], [3.557075, 1.659672, 16.693875], [5.344671, 3.305756, 17.542357], [7.162473, 0.019972, 0.011272], [1.796867, 1.599619, 0.7802], [3.584463, 3.245703, 1.628682], [3.583291, 0.806091, 2.511375], [1.795642, 2.392871, 3.055524], [1.790199, 7.960849, 4.186185], [5.35631, 2.478692, 12.999108], [3.5673, 4.066663, 12.468196], [3.568505, 1.630725, 11.571535], [5.35801, 3.269943, 10.727348], [1.781552, 0.850951, 9.980081], [3.570769, 2.452687, 9.161279], [5.359986, 4.054424, 8.342476], [1.783528, 1.635432, 7.595209], [3.573033, 3.27465, 6.751022], [3.574239, 0.838712, 5.854361], [1.785228, 2.426683, 5.32345], [5.351339, 4.942494, 14.136372], [7.134296, 6.511488, 15.267033], [5.346647, 8.098268, 15.811182], [5.345475, 5.658656, 16.693875], [7.133071, 7.30474, 17.542357], [1.797273, 4.018956, 0.011272], [3.585267, 5.598603, 0.7802], [5.372863, 7.244687, 1.628682], [5.371691, 4.805075, 2.511375], [3.584042, 6.391855, 3.055524], [3.578599, 3.961865, 4.186185], [7.14471, 6.477676, 12.999108], [5.3557, 8.065647, 12.468196], [5.356905, 5.629709, 11.571535], [7.14641, 7.268927, 10.727348], [3.569952, 4.849935, 9.980081], [5.359169, 6.451672, 9.161279], [7.148386, 8.053408, 8.342476], [3.571928, 5.634416, 7.595209], [5.361433, 7.273634, 6.751022], [5.362639, 4.837696, 5.854361], [3.573628, 6.425667, 5.32345], [7.139739, 0.94351, 14.136372], [1.769096, 2.512504, 15.267033], [7.135047, 4.099284, 15.811182], [7.133875, 1.659672, 16.693875], [1.767871, 3.305756, 17.542357], [3.585673, 0.019972, 0.011272], [5.373667, 1.599619, 0.7802], [7.161263, 3.245703, 1.628682], [7.160091, 0.806091, 2.511375], [5.372442, 2.392871, 3.055524], [5.366999, 7.960849, 4.186185], [1.77951, 2.478692, 12.999108], [7.1441, 4.066663, 12.468196], [7.145305, 1.630725, 11.571535], [1.78121, 3.269943, 10.727348], [5.358352, 0.850951, 9.980081], [7.147569, 2.452687, 9.161279], [1.783186, 4.054424, 8.342476], [5.360328, 1.635432, 7.595209], [7.149833, 3.27465, 6.751022], [7.151039, 0.838712, 5.854361], [5.362028, 2.426683, 5.32345], [1.774539, 4.942494, 14.136372], [3.557496, 6.511488, 15.267033], [1.769847, 8.098268, 15.811182], [1.768675, 5.658656, 16.693875], [3.556271, 7.30474, 17.542357], [5.374073, 4.018956, 0.011272], [7.162067, 5.598603, 0.7802], [1.796063, 7.244687, 1.628682], [1.794891, 4.805075, 2.511375], [7.160842, 6.391855, 3.055524], [7.155399, 3.961865, 4.186185], [3.56791, 6.477676, 12.999108], [1.7789, 8.065647, 12.468196], [1.780105, 5.629709, 11.571535], [3.56961, 7.268927, 10.727348], [7.146752, 4.849935, 9.980081], [1.782369, 6.451672, 9.161279], [3.571586, 8.053408, 8.342476], [7.148728, 5.634416, 7.595209], [1.784633, 7.273634, 6.751022], [1.785839, 4.837696, 5.854361], [7.150428, 6.425667, 5.32345]]}}, {"cell": "Σ5(210) tilt boundary with one Zn", "site": "in place of one Cu, 0.0 Å from site 3, 12 neighbours at 2.61–2.73 Å and the next at 3.53", "energy_from_the_grain_eV": -0.183, "k_mesh": [5, 4, 2], "energy_eV": -580236.1157925742, "stress_GPa": [[1.4793, 0.0049, -0.0566], [0.0049, 1.9289, -0.0037], [-0.0566, -0.0037, 0.062]], "total_site_moment_bohr_magnetons": 0.0, "start_made_by": "relaxation in the learned potential PET-OMat", "start_angstrom": {"symbols": ["Cu", "Cu", "Cu", "Cu", "Cu", "Cu", "Cu", "Cu", "Cu", "Cu", "Cu", "Cu", "Cu", "Cu", "Cu", "Cu", "Cu", "Cu", "Cu", "Cu", "Cu", "Cu", "Cu", "Cu", "Cu", "Cu", "Cu", "Cu", "Cu", "Cu", "Cu", "Cu", "Cu", "Cu", "Cu", "Cu", "Cu", "Cu", "Cu", "Cu", "Cu", "Cu", "Cu", "Cu", "Cu", "Cu", "Cu", "Cu", "Cu", "Cu", "Cu", "Cu", "Cu", "Cu", "Cu", "Cu", "Cu", "Cu", "Cu", "Cu", "Cu", "Cu", "Cu", "Cu", "Cu", "Cu", "Cu", "Cu", "Cu", "Cu", "Cu", "Cu", "Cu", "Cu", "Cu", "Cu", "Zn", "Cu", "Cu", "Cu", "Cu", "Cu", "Cu", "Cu", "Cu", "Cu", "Cu", "Cu"], "cell": [[7.1536, 0.0, 0.0], [0.0, 7.997968, 0.0], [1.758593, 0.866447, 18.300013]], "positions": [[3.563334, 0.944524, 14.141138], [5.346635, 2.507757, 15.270932], [3.559068, 4.094949, 15.80805], [3.556596, 1.657574, 16.695249], [5.345482, 3.303572, 17.540093], [7.162558, 0.019772, 0.012627], [1.797626, 1.597972, 0.778987], [3.584748, 3.243382, 1.618088], [3.583142, 0.79512, 2.504897], [1.812977, 2.385264, 3.056492], [1.793065, 7.964791, 4.192037], [5.355716, 2.484529, 13.005811], [3.566502, 4.072202, 12.476133], [3.567741, 1.635486, 11.581786], [5.358002, 3.276044, 10.738574], [1.78061, 0.857571, 9.992192], [3.570122, 2.458772, 9.176681], [5.359745, 4.061381, 8.360079], [1.784028, 1.641973, 7.608737], [3.572643, 3.280109, 6.773323], [3.573688, 0.836618, 5.87009], [1.801334, 2.426918, 5.334907], [5.351451, 4.943343, 14.140024], [7.13432, 6.509403, 15.270829], [5.346482, 8.095077, 15.812946], [5.346017, 5.656403, 16.694049], [7.13446, 7.304391, 17.543699], [1.79726, 4.016691, 0.003775], [3.585305, 5.600261, 0.776933], [5.372105, 7.24466, 1.628287], [5.364162, 4.805594, 2.491788], [3.583567, 6.388782, 3.060082], [3.578276, 3.971003, 4.191978], [7.14353, 6.483932, 13.004601], [5.355067, 8.071266, 12.475412], [5.356473, 5.635427, 11.579573], [7.146101, 7.275542, 10.735414], [3.569739, 4.857251, 9.991791], [5.35931, 6.459999, 9.172088], [7.14769, 8.062346, 8.352274], [3.571846, 5.644988, 7.609851], [5.360148, 7.282295, 6.762923], [5.354349, 4.847095, 5.884524], [3.57334, 6.430595, 5.330357], [7.140083, 0.944224, 14.141597], [1.769877, 2.507724, 15.269907], [7.135652, 4.095369, 15.808], [7.135353, 1.656364, 16.694339], [1.767992, 3.303382, 17.53941], [3.586295, 0.019966, 0.009172], [5.373485, 1.597525, 0.779062], [7.161462, 3.236662, 1.619512], [7.160114, 0.810171, 2.513043], [5.354854, 2.384685, 3.056596], [5.364638, 7.963213, 4.191759], [1.778864, 2.485048, 13.005251], [7.144156, 4.072145, 12.477784], [7.145099, 1.635438, 11.582125], [1.780212, 3.27647, 10.73825], [5.358376, 0.857531, 9.992046], [7.147154, 2.458285, 9.176329], [1.782865, 4.06153, 8.359866], [5.359298, 1.642441, 7.608956], [7.149336, 3.274071, 6.772128], [7.150976, 0.850027, 5.863199], [5.345547, 2.426932, 5.334968], [1.774592, 4.945166, 14.140311], [3.558791, 6.507728, 15.270745], [1.771173, 8.093813, 15.81179], [1.768956, 5.656388, 16.693486], [3.555752, 7.304606, 17.54323], [5.374827, 4.016914, 0.004574], [7.16279, 5.597962, 0.780084], [1.796788, 7.244923, 1.62779], [1.802898, 4.805771, 2.490208], [7.161048, 6.403419, 3.056573], [7.156231, 3.964568, 4.191357], [3.567505, 6.483494, 13.004639], [1.778526, 8.070932, 12.477838], [1.779408, 5.635537, 11.579581], [3.568866, 7.275555, 10.736198], [7.146011, 4.857096, 9.992267], [1.781564, 6.459949, 9.172094], [3.571215, 8.062483, 8.35546], [7.148085, 5.642781, 7.60768], [1.785064, 7.28212, 6.762881], [1.793707, 4.846831, 5.885309], [7.150358, 6.443812, 5.334224]]}, "relaxed_by_dft_angstrom": {"symbols": ["Cu", "Cu", "Cu", "Cu", "Cu", "Cu", "Cu", "Cu", "Cu", "Cu", "Cu", "Cu", "Cu", "Cu", "Cu", "Cu", "Cu", "Cu", "Cu", "Cu", "Cu", "Cu", "Cu", "Cu", "Cu", "Cu", "Cu", "Cu", "Cu", "Cu", "Cu", "Cu", "Cu", "Cu", "Cu", "Cu", "Cu", "Cu", "Cu", "Cu", "Cu", "Cu", "Cu", "Cu", "Cu", "Cu", "Cu", "Cu", "Cu", "Cu", "Cu", "Cu", "Cu", "Cu", "Cu", "Cu", "Cu", "Cu", "Cu", "Cu", "Cu", "Cu", "Cu", "Cu", "Cu", "Cu", "Cu", "Cu", "Cu", "Cu", "Cu", "Cu", "Cu", "Cu", "Cu", "Cu", "Zn", "Cu", "Cu", "Cu", "Cu", "Cu", "Cu", "Cu", "Cu", "Cu", "Cu", "Cu"], "cell": [[7.1536, 0.0, 0.0], [0.0, 7.997968, 0.0], [1.758593, 0.866447, 18.300013]], "positions": [[3.563334, 0.944524, 14.141138], [5.346635, 2.507757, 15.270932], [3.559068, 4.094949, 15.80805], [3.556596, 1.657574, 16.695249], [5.345482, 3.303572, 17.540093], [7.162558, 0.019772, 0.012627], [1.797626, 1.597972, 0.778987], [3.584748, 3.243382, 1.618088], [3.583142, 0.79512, 2.504897], [1.812977, 2.385264, 3.056492], [1.793065, 7.964791, 4.192037], [5.355716, 2.484529, 13.005811], [3.566502, 4.072202, 12.476133], [3.567741, 1.635486, 11.581786], [5.358002, 3.276044, 10.738574], [1.78061, 0.857571, 9.992192], [3.570122, 2.458772, 9.176681], [5.359745, 4.061381, 8.360079], [1.784028, 1.641973, 7.608737], [3.572643, 3.280109, 6.773323], [3.573688, 0.836618, 5.87009], [1.801334, 2.426918, 5.334907], [5.351451, 4.943343, 14.140024], [7.13432, 6.509403, 15.270829], [5.346482, 8.095077, 15.812946], [5.346017, 5.656403, 16.694049], [7.13446, 7.304391, 17.543699], [1.79726, 4.016691, 0.003775], [3.585305, 5.600261, 0.776933], [5.372105, 7.24466, 1.628287], [5.364162, 4.805594, 2.491788], [3.583567, 6.388782, 3.060082], [3.578276, 3.971003, 4.191978], [7.14353, 6.483932, 13.004601], [5.355067, 8.071266, 12.475412], [5.356473, 5.635427, 11.579573], [7.146101, 7.275542, 10.735414], [3.569739, 4.857251, 9.991791], [5.35931, 6.459999, 9.172088], [7.14769, 8.062346, 8.352274], [3.571846, 5.644988, 7.609851], [5.360148, 7.282295, 6.762923], [5.354349, 4.847095, 5.884524], [3.57334, 6.430595, 5.330357], [7.140083, 0.944224, 14.141597], [1.769877, 2.507724, 15.269907], [7.135652, 4.095369, 15.808], [7.135353, 1.656364, 16.694339], [1.767992, 3.303382, 17.53941], [3.586295, 0.019966, 0.009172], [5.373485, 1.597525, 0.779062], [7.161462, 3.236662, 1.619512], [7.160114, 0.810171, 2.513043], [5.354854, 2.384685, 3.056596], [5.364638, 7.963213, 4.191759], [1.778864, 2.485048, 13.005251], [7.144156, 4.072145, 12.477784], [7.145099, 1.635438, 11.582125], [1.780212, 3.27647, 10.73825], [5.358376, 0.857531, 9.992046], [7.147154, 2.458285, 9.176329], [1.782865, 4.06153, 8.359866], [5.359298, 1.642441, 7.608956], [7.149336, 3.274071, 6.772128], [7.150976, 0.850027, 5.863199], [5.345547, 2.426932, 5.334968], [1.774592, 4.945166, 14.140311], [3.558791, 6.507728, 15.270745], [1.771173, 8.093813, 15.81179], [1.768956, 5.656388, 16.693486], [3.555752, 7.304606, 17.54323], [5.374827, 4.016914, 0.004574], [7.16279, 5.597962, 0.780084], [1.796788, 7.244923, 1.62779], [1.802898, 4.805771, 2.490208], [7.161048, 6.403419, 3.056573], [7.156231, 3.964568, 4.191357], [3.567505, 6.483494, 13.004639], [1.778526, 8.070932, 12.477838], [1.779408, 5.635537, 11.579581], [3.568866, 7.275555, 10.736198], [7.146011, 4.857096, 9.992267], [1.781564, 6.459949, 9.172094], [3.571215, 8.062483, 8.35546], [7.148085, 5.642781, 7.60768], [1.785064, 7.28212, 6.762881], [1.793707, 4.846831, 5.885309], [7.150358, 6.443812, 5.334224]]}}, {"cell": "Σ5(210) tilt boundary with one Zn", "site": "in place of one Cu, 0.0 Å from site 1, with like sites only 2.27 Å apart, 10 neighbours at 2.29–2.68 Å and the next at 3.45", "energy_from_the_grain_eV": -0.119, "k_mesh": [5, 4, 2], "energy_eV": -580236.0520792208, "stress_GPa": [[1.5119, 0.0048, -0.0575], [0.0048, 1.9206, -0.0299], [-0.0575, -0.0299, 0.0836]], "total_site_moment_bohr_magnetons": 0.0, "start_made_by": "relaxation in the learned potential PET-OMat", "start_angstrom": {"symbols": ["Cu", "Cu", "Cu", "Cu", "Cu", "Cu", "Cu", "Cu", "Cu", "Cu", "Cu", "Cu", "Cu", "Cu", "Cu", "Cu", "Cu", "Cu", "Cu", "Cu", "Cu", "Cu", "Cu", "Zn", "Cu", "Cu", "Cu", "Cu", "Cu", "Cu", "Cu", "Cu", "Cu", "Cu", "Cu", "Cu", "Cu", "Cu", "Cu", "Cu", "Cu", "Cu", "Cu", "Cu", "Cu", "Cu", "Cu", "Cu", "Cu", "Cu", "Cu", "Cu", "Cu", "Cu", "Cu", "Cu", "Cu", "Cu", "Cu", "Cu", "Cu", "Cu", "Cu", "Cu", "Cu", "Cu", "Cu", "Cu", "Cu", "Cu", "Cu", "Cu", "Cu", "Cu", "Cu", "Cu", "Cu", "Cu", "Cu", "Cu", "Cu", "Cu", "Cu", "Cu", "Cu", "Cu", "Cu", "Cu"], "cell": [[7.1536, 0.0, 0.0], [0.0, 7.997968, 0.0], [1.758593, 0.866447, 18.300013]], "positions": [[3.563636, 0.946509, 14.1407], [5.340108, 2.519782, 15.272362], [3.558662, 4.103717, 15.826686], [3.556938, 1.674315, 16.714418], [5.34534, 3.307855, 17.55381], [7.163428, 0.023569, 0.028874], [1.796479, 1.601731, 0.79504], [3.585419, 3.247281, 1.641274], [3.582148, 0.808675, 2.524945], [1.795532, 2.396351, 3.066117], [1.790569, 7.963692, 4.194959], [5.351914, 2.478741, 13.001749], [3.566965, 4.065301, 12.454355], [3.568198, 1.628412, 11.572076], [5.358143, 3.268363, 10.728138], [1.782146, 0.851863, 9.981345], [3.570605, 2.453968, 9.16363], [5.360782, 4.056677, 8.344633], [1.783736, 1.639128, 7.599615], [3.573085, 3.279238, 6.756368], [3.574347, 0.845029, 5.856973], [1.785758, 2.433311, 5.331698], [5.336748, 4.925619, 14.130904], [7.134002, 6.528167, 15.256277], [5.327805, 8.118215, 15.835523], [5.337552, 5.658027, 16.710545], [7.133387, 7.310982, 17.558664], [1.797222, 4.018094, 0.032331], [3.584617, 5.600926, 0.79311], [5.372885, 7.247877, 1.643557], [5.37152, 4.806638, 2.523024], [3.584298, 6.393793, 3.065222], [3.579078, 3.964902, 4.19456], [7.144337, 6.467392, 12.971722], [5.355787, 8.0656, 12.470025], [5.350976, 5.628616, 11.563342], [7.146164, 7.273057, 10.717711], [3.569832, 4.84946, 9.974181], [5.358033, 6.454506, 9.160287], [7.148323, 8.058149, 8.340492], [3.571849, 5.637757, 7.596931], [5.361286, 7.278804, 6.754463], [5.36314, 4.844121, 5.857909], [3.573609, 6.431959, 5.330468], [7.140191, 0.966658, 14.138221], [1.775439, 2.520037, 15.27248], [7.13485, 4.091384, 15.817738], [7.134013, 1.664958, 16.703759], [1.766996, 3.307841, 17.553957], [3.584747, 0.023596, 0.029168], [5.37363, 1.600152, 0.791845], [7.159687, 3.246923, 1.641437], [7.160604, 0.808711, 2.52585], [5.371981, 2.393575, 3.065349], [5.366857, 7.963506, 4.195013], [1.783559, 2.478325, 13.0019], [7.144601, 4.060178, 12.465051], [7.145259, 1.629439, 11.573661], [1.780322, 3.268306, 10.727663], [5.357617, 0.851965, 9.981339], [7.147313, 2.453878, 9.164284], [1.782058, 4.057268, 8.344357], [5.360005, 1.638937, 7.599024], [7.14972, 3.279178, 6.755992], [7.15124, 0.845523, 5.855493], [5.36206, 2.433746, 5.331073], [1.789835, 4.926043, 14.130216], [3.557318, 6.514645, 15.271085], [1.788149, 8.117815, 15.834704], [1.77674, 5.657563, 16.710381], [3.5562, 7.308057, 17.555486], [5.374046, 4.019016, 0.024729], [7.162369, 5.600653, 0.793166], [1.795636, 7.246957, 1.642608], [1.794719, 4.808015, 2.524524], [7.159881, 6.393558, 3.065626], [7.155205, 3.964665, 4.194603], [3.567889, 6.477186, 13.000125], [1.778675, 8.065418, 12.470177], [1.785724, 5.628427, 11.563422], [3.569398, 7.269926, 10.727785], [7.146455, 4.851279, 9.98123], [1.783116, 6.454538, 9.160239], [3.571631, 8.056661, 8.343604], [7.14845, 5.638245, 7.599086], [1.784785, 7.27921, 6.75427], [1.785753, 4.843604, 5.857874], [7.151089, 6.431929, 5.331092]]}, "relaxed_by_dft_angstrom": {"symbols": ["Cu", "Cu", "Cu", "Cu", "Cu", "Cu", "Cu", "Cu", "Cu", "Cu", "Cu", "Cu", "Cu", "Cu", "Cu", "Cu", "Cu", "Cu", "Cu", "Cu", "Cu", "Cu", "Cu", "Zn", "Cu", "Cu", "Cu", "Cu", "Cu", "Cu", "Cu", "Cu", "Cu", "Cu", "Cu", "Cu", "Cu", "Cu", "Cu", "Cu", "Cu", "Cu", "Cu", "Cu", "Cu", "Cu", "Cu", "Cu", "Cu", "Cu", "Cu", "Cu", "Cu", "Cu", "Cu", "Cu", "Cu", "Cu", "Cu", "Cu", "Cu", "Cu", "Cu", "Cu", "Cu", "Cu", "Cu", "Cu", "Cu", "Cu", "Cu", "Cu", "Cu", "Cu", "Cu", "Cu", "Cu", "Cu", "Cu", "Cu", "Cu", "Cu", "Cu", "Cu", "Cu", "Cu", "Cu", "Cu"], "cell": [[7.1536, 0.0, 0.0], [0.0, 7.997968, 0.0], [1.758593, 0.866447, 18.300013]], "positions": [[3.563636, 0.946509, 14.1407], [5.340108, 2.519782, 15.272362], [3.558662, 4.103717, 15.826686], [3.556938, 1.674315, 16.714418], [5.34534, 3.307855, 17.55381], [7.163428, 0.023569, 0.028874], [1.796479, 1.601731, 0.79504], [3.585419, 3.247281, 1.641274], [3.582148, 0.808675, 2.524945], [1.795532, 2.396351, 3.066117], [1.790569, 7.963692, 4.194959], [5.351914, 2.478741, 13.001749], [3.566965, 4.065301, 12.454355], [3.568198, 1.628412, 11.572076], [5.358143, 3.268363, 10.728138], [1.782146, 0.851863, 9.981345], [3.570605, 2.453968, 9.16363], [5.360782, 4.056677, 8.344633], [1.783736, 1.639128, 7.599615], [3.573085, 3.279238, 6.756368], [3.574347, 0.845029, 5.856973], [1.785758, 2.433311, 5.331698], [5.336748, 4.925619, 14.130904], [7.134002, 6.528167, 15.256277], [5.327805, 8.118215, 15.835523], [5.337552, 5.658027, 16.710545], [7.133387, 7.310982, 17.558664], [1.797222, 4.018094, 0.032331], [3.584617, 5.600926, 0.79311], [5.372885, 7.247877, 1.643557], [5.37152, 4.806638, 2.523024], [3.584298, 6.393793, 3.065222], [3.579078, 3.964902, 4.19456], [7.144337, 6.467392, 12.971722], [5.355787, 8.0656, 12.470025], [5.350976, 5.628616, 11.563342], [7.146164, 7.273057, 10.717711], [3.569832, 4.84946, 9.974181], [5.358033, 6.454506, 9.160287], [7.148323, 8.058149, 8.340492], [3.571849, 5.637757, 7.596931], [5.361286, 7.278804, 6.754463], [5.36314, 4.844121, 5.857909], [3.573609, 6.431959, 5.330468], [7.140191, 0.966658, 14.138221], [1.775439, 2.520037, 15.27248], [7.13485, 4.091384, 15.817738], [7.134013, 1.664958, 16.703759], [1.766996, 3.307841, 17.553957], [3.584747, 0.023596, 0.029168], [5.37363, 1.600152, 0.791845], [7.159687, 3.246923, 1.641437], [7.160604, 0.808711, 2.52585], [5.371981, 2.393575, 3.065349], [5.366857, 7.963506, 4.195013], [1.783559, 2.478325, 13.0019], [7.144601, 4.060178, 12.465051], [7.145259, 1.629439, 11.573661], [1.780322, 3.268306, 10.727663], [5.357617, 0.851965, 9.981339], [7.147313, 2.453878, 9.164284], [1.782058, 4.057268, 8.344357], [5.360005, 1.638937, 7.599024], [7.14972, 3.279178, 6.755992], [7.15124, 0.845523, 5.855493], [5.36206, 2.433746, 5.331073], [1.789835, 4.926043, 14.130216], [3.557318, 6.514645, 15.271085], [1.788149, 8.117815, 15.834704], [1.77674, 5.657563, 16.710381], [3.5562, 7.308057, 17.555486], [5.374046, 4.019016, 0.024729], [7.162369, 5.600653, 0.793166], [1.795636, 7.246957, 1.642608], [1.794719, 4.808015, 2.524524], [7.159881, 6.393558, 3.065626], [7.155205, 3.964665, 4.194603], [3.567889, 6.477186, 13.000125], [1.778675, 8.065418, 12.470177], [1.785724, 5.628427, 11.563422], [3.569398, 7.269926, 10.727785], [7.146455, 4.851279, 9.98123], [1.783116, 6.454538, 9.160239], [3.571631, 8.056661, 8.343604], [7.14845, 5.638245, 7.599086], [1.784785, 7.27921, 6.75427], [1.785753, 4.843604, 5.857874], [7.151089, 6.431929, 5.331092]]}}, {"cell": "Σ5(210) tilt boundary with one Zn", "site": "in place of one Cu, 0.1 Å from site 2, 11 neighbours at 2.46–2.71 Å and the next at 3.27", "energy_from_the_grain_eV": -0.11, "k_mesh": [5, 4, 2], "energy_eV": -580236.0443022985, "stress_GPa": [[1.4713, 0.0046, -0.0565], [0.0046, 1.9228, 0.0641], [-0.0565, 0.0641, 0.1578]], "total_site_moment_bohr_magnetons": 0.0, "start_made_by": "relaxation in the learned potential PET-OMat", "start_angstrom": {"symbols": ["Cu", "Cu", "Cu", "Cu", "Cu", "Cu", "Cu", "Cu", "Cu", "Cu", "Cu", "Cu", "Cu", "Cu", "Cu", "Cu", "Cu", "Cu", "Cu", "Cu", "Cu", "Cu", "Cu", "Cu", "Cu", "Cu", "Cu", "Cu", "Cu", "Cu", "Cu", "Cu", "Cu", "Cu", "Cu", "Cu", "Cu", "Cu", "Cu", "Cu", "Cu", "Cu", "Cu", "Cu", "Cu", "Cu", "Cu", "Cu", "Cu", "Cu", "Cu", "Cu", "Zn", "Cu", "Cu", "Cu", "Cu", "Cu", "Cu", "Cu", "Cu", "Cu", "Cu", "Cu", "Cu", "Cu", "Cu", "Cu", "Cu", "Cu", "Cu", "Cu", "Cu", "Cu", "Cu", "Cu", "Cu", "Cu", "Cu", "Cu", "Cu", "Cu", "Cu", "Cu", "Cu", "Cu", "Cu", "Cu"], "cell": [[7.1536, 0.0, 0.0], [0.0, 7.997968, 0.0], [1.758593, 0.866447, 18.300013]], "positions": [[3.563708, 0.949677, 14.139607], [5.346995, 2.515548, 15.268219], [3.559277, 4.103317, 15.809723], [3.557891, 1.666094, 16.695166], [5.345355, 3.314784, 17.537175], [7.162946, 0.026429, 0.002859], [1.800981, 1.609972, 0.779769], [3.584413, 3.262046, 1.611902], [3.583164, 0.805589, 2.505533], [1.828488, 2.418684, 3.059726], [1.820427, 7.947627, 4.211705], [5.355696, 2.483614, 13.002027], [3.566649, 4.069495, 12.472167], [3.567503, 1.632614, 11.577493], [5.357463, 3.271295, 10.732487], [1.780922, 0.85131, 9.988782], [3.570159, 2.452472, 9.167923], [5.35996, 4.053043, 8.350079], [1.782929, 1.633555, 7.604529], [3.572623, 3.274134, 6.75893], [3.574232, 0.835217, 5.87735], [1.78567, 2.420507, 5.330837], [5.3512, 4.946444, 14.13857], [7.13387, 6.515579, 15.269232], [5.346593, 8.10239, 15.80876], [5.34588, 5.665599, 16.694967], [7.1334, 7.3129, 17.54118], [1.794967, 4.027878, 0.008361], [3.585194, 5.60956, 0.778227], [5.37273, 7.245524, 1.628021], [5.365685, 4.813828, 2.509139], [3.584379, 6.393305, 3.061866], [3.579078, 3.973862, 4.199212], [7.143793, 6.482153, 13.003191], [5.354496, 8.069108, 12.475565], [5.356872, 5.63169, 11.577532], [7.14574, 7.270224, 10.734235], [3.569446, 4.850198, 9.988504], [5.358874, 6.450508, 9.170585], [7.148029, 8.052019, 8.352489], [3.571439, 5.631324, 7.606477], [5.360276, 7.267716, 6.764608], [5.367702, 4.8335, 5.863649], [3.573396, 6.413236, 5.335429], [7.139974, 0.948508, 14.140112], [1.769475, 2.516857, 15.271286], [7.135078, 4.104022, 15.80862], [7.133937, 1.66571, 16.694932], [1.767857, 3.314967, 17.544943], [3.586139, 0.027516, 0.00882], [5.370129, 1.609608, 0.78014], [7.161211, 3.26008, 1.638295], [7.159831, 0.823972, 2.593574], [5.339289, 2.418258, 3.060017], [5.337305, 7.946498, 4.212552], [1.779142, 2.483137, 13.004026], [7.144243, 4.069882, 12.473215], [7.145253, 1.632385, 11.578297], [1.780334, 3.271166, 10.732898], [5.358163, 0.851449, 9.989292], [7.147155, 2.45176, 9.16876], [1.782289, 4.053639, 8.350234], [5.360322, 1.633251, 7.604484], [7.149706, 3.270566, 6.759674], [7.150975, 0.833957, 5.868025], [5.361662, 2.421287, 5.331321], [1.775117, 4.945557, 14.138198], [3.558548, 6.514873, 15.268781], [1.770578, 8.101467, 15.804843], [1.769011, 5.664984, 16.691868], [3.556886, 7.313168, 17.54082], [5.376838, 4.028028, 0.00839], [7.162556, 5.606607, 0.777903], [1.7965, 7.245728, 1.628129], [1.801119, 4.814545, 2.510063], [7.160393, 6.375282, 3.063834], [7.155447, 3.957106, 4.192062], [3.567367, 6.480321, 13.002692], [1.779174, 8.068939, 12.475293], [1.779071, 5.631326, 11.578023], [3.569052, 7.270108, 10.734504], [7.146163, 4.849851, 9.988026], [1.781583, 6.450546, 9.170696], [3.57132, 8.052082, 8.354621], [7.148242, 5.63241, 7.604764], [1.785292, 7.268304, 6.764198], [1.780944, 4.832782, 5.863715], [7.151037, 6.425612, 5.332997]]}, "relaxed_by_dft_angstrom": {"symbols": ["Cu", "Cu", "Cu", "Cu", "Cu", "Cu", "Cu", "Cu", "Cu", "Cu", "Cu", "Cu", "Cu", "Cu", "Cu", "Cu", "Cu", "Cu", "Cu", "Cu", "Cu", "Cu", "Cu", "Cu", "Cu", "Cu", "Cu", "Cu", "Cu", "Cu", "Cu", "Cu", "Cu", "Cu", "Cu", "Cu", "Cu", "Cu", "Cu", "Cu", "Cu", "Cu", "Cu", "Cu", "Cu", "Cu", "Cu", "Cu", "Cu", "Cu", "Cu", "Cu", "Zn", "Cu", "Cu", "Cu", "Cu", "Cu", "Cu", "Cu", "Cu", "Cu", "Cu", "Cu", "Cu", "Cu", "Cu", "Cu", "Cu", "Cu", "Cu", "Cu", "Cu", "Cu", "Cu", "Cu", "Cu", "Cu", "Cu", "Cu", "Cu", "Cu", "Cu", "Cu", "Cu", "Cu", "Cu", "Cu"], "cell": [[7.1536, 0.0, 0.0], [0.0, 7.997968, 0.0], [1.758593, 0.866447, 18.300013]], "positions": [[3.563708, 0.949677, 14.139607], [5.346995, 2.515548, 15.268219], [3.559277, 4.103317, 15.809723], [3.557891, 1.666094, 16.695166], [5.345355, 3.314784, 17.537175], [7.162946, 0.026429, 0.002859], [1.800981, 1.609972, 0.779769], [3.584413, 3.262046, 1.611902], [3.583164, 0.805589, 2.505533], [1.828488, 2.418684, 3.059726], [1.820427, 7.947627, 4.211705], [5.355696, 2.483614, 13.002027], [3.566649, 4.069495, 12.472167], [3.567503, 1.632614, 11.577493], [5.357463, 3.271295, 10.732487], [1.780922, 0.85131, 9.988782], [3.570159, 2.452472, 9.167923], [5.35996, 4.053043, 8.350079], [1.782929, 1.633555, 7.604529], [3.572623, 3.274134, 6.75893], [3.574232, 0.835217, 5.87735], [1.78567, 2.420507, 5.330837], [5.3512, 4.946444, 14.13857], [7.13387, 6.515579, 15.269232], [5.346593, 8.10239, 15.80876], [5.34588, 5.665599, 16.694967], [7.1334, 7.3129, 17.54118], [1.794967, 4.027878, 0.008361], [3.585194, 5.60956, 0.778227], [5.37273, 7.245524, 1.628021], [5.365685, 4.813828, 2.509139], [3.584379, 6.393305, 3.061866], [3.579078, 3.973862, 4.199212], [7.143793, 6.482153, 13.003191], [5.354496, 8.069108, 12.475565], [5.356872, 5.63169, 11.577532], [7.14574, 7.270224, 10.734235], [3.569446, 4.850198, 9.988504], [5.358874, 6.450508, 9.170585], [7.148029, 8.052019, 8.352489], [3.571439, 5.631324, 7.606477], [5.360276, 7.267716, 6.764608], [5.367702, 4.8335, 5.863649], [3.573396, 6.413236, 5.335429], [7.139974, 0.948508, 14.140112], [1.769475, 2.516857, 15.271286], [7.135078, 4.104022, 15.80862], [7.133937, 1.66571, 16.694932], [1.767857, 3.314967, 17.544943], [3.586139, 0.027516, 0.00882], [5.370129, 1.609608, 0.78014], [7.161211, 3.26008, 1.638295], [7.159831, 0.823972, 2.593574], [5.339289, 2.418258, 3.060017], [5.337305, 7.946498, 4.212552], [1.779142, 2.483137, 13.004026], [7.144243, 4.069882, 12.473215], [7.145253, 1.632385, 11.578297], [1.780334, 3.271166, 10.732898], [5.358163, 0.851449, 9.989292], [7.147155, 2.45176, 9.16876], [1.782289, 4.053639, 8.350234], [5.360322, 1.633251, 7.604484], [7.149706, 3.270566, 6.759674], [7.150975, 0.833957, 5.868025], [5.361662, 2.421287, 5.331321], [1.775117, 4.945557, 14.138198], [3.558548, 6.514873, 15.268781], [1.770578, 8.101467, 15.804843], [1.769011, 5.664984, 16.691868], [3.556886, 7.313168, 17.54082], [5.376838, 4.028028, 0.00839], [7.162556, 5.606607, 0.777903], [1.7965, 7.245728, 1.628129], [1.801119, 4.814545, 2.510063], [7.160393, 6.375282, 3.063834], [7.155447, 3.957106, 4.192062], [3.567367, 6.480321, 13.002692], [1.779174, 8.068939, 12.475293], [1.779071, 5.631326, 11.578023], [3.569052, 7.270108, 10.734504], [7.146163, 4.849851, 9.988026], [1.781583, 6.450546, 9.170696], [3.57132, 8.052082, 8.354621], [7.148242, 5.63241, 7.604764], [1.785292, 7.268304, 6.764198], [1.780944, 4.832782, 5.863715], [7.151037, 6.425612, 5.332997]]}}, {"cell": "Σ5(210) tilt boundary with one Zn", "site": "interstitial, 11 neighbours at 2.28–2.99 Å and the next at 3.50", "energy_from_the_grain_eV": 0.166, "k_mesh": [5, 4, 2], "energy_eV": -586866.911538017, "stress_GPa": [[-0.0521, 0.006, -0.0818], [0.006, 0.3633, -0.0279], [-0.0818, -0.0279, -1.8758]], "total_site_moment_bohr_magnetons": 0.0, "start_made_by": "relaxation in the learned potential PET-OMat", "start_angstrom": {"symbols": ["Cu", "Cu", "Cu", "Cu", "Cu", "Cu", "Cu", "Cu", "Cu", "Cu", "Cu", "Cu", "Cu", "Cu", "Cu", "Cu", "Cu", "Cu", "Cu", "Cu", "Cu", "Cu", "Cu", "Cu", "Cu", "Cu", "Cu", "Cu", "Cu", "Cu", "Cu", "Cu", "Cu", "Cu", "Cu", "Cu", "Cu", "Cu", "Cu", "Cu", "Cu", "Cu", "Cu", "Cu", "Cu", "Cu", "Cu", "Cu", "Cu", "Cu", "Cu", "Cu", "Cu", "Cu", "Cu", "Cu", "Cu", "Cu", "Cu", "Cu", "Cu", "Cu", "Cu", "Cu", "Cu", "Cu", "Cu", "Cu", "Cu", "Cu", "Cu", "Cu", "Cu", "Cu", "Cu", "Cu", "Cu", "Cu", "Cu", "Cu", "Cu", "Cu", "Cu", "Cu", "Cu", "Cu", "Cu", "Cu", "Zn"], "cell": [[7.1536, 0.0, 0.0], [0.0, 7.997968, 0.0], [1.758593, 0.866447, 18.300013]], "positions": [[3.597877, 0.939596, 14.152397], [5.346931, 2.539469, 15.275352], [3.558861, 4.106112, 15.84784], [3.575877, 1.7324, 16.776628], [5.345536, 3.32917, 17.583259], [7.162172, 0.103629, 0.174003], [1.799381, 1.660987, 0.831035], [3.585857, 3.30231, 1.644385], [3.583232, 0.870122, 2.580998], [1.802462, 2.467079, 3.065506], [1.79544, 7.989672, 4.211578], [5.35542, 2.46212, 12.996053], [3.570172, 4.026906, 12.427154], [3.588469, 1.649446, 11.505442], [5.357656, 3.256159, 10.693498], [1.782045, 0.884302, 9.857568], [3.571965, 2.472845, 9.115553], [5.360322, 4.072195, 8.32308], [1.782765, 1.663506, 7.543817], [3.573141, 3.307523, 6.730856], [3.573117, 0.874451, 5.831124], [1.785013, 2.468125, 5.311518], [5.351337, 4.854185, 14.124374], [6.934425, 6.514186, 15.31105], [5.347069, 8.199499, 15.948461], [5.347515, 5.638407, 16.824239], [7.097873, 7.34214, 17.615338], [1.771506, 4.056738, 0.039699], [3.585152, 5.637803, 0.843603], [5.36425, 7.305564, 1.68933], [5.376633, 4.863969, 2.530839], [3.58432, 6.440707, 3.091531], [3.580888, 4.011304, 4.191465], [7.015567, 6.43261, 12.958456], [5.355217, 8.095249, 12.383361], [5.355601, 5.586635, 11.480633], [7.114647, 7.26155, 10.667402], [3.549923, 4.843709, 9.960398], [5.359757, 6.452351, 9.112495], [7.144203, 8.072228, 8.297462], [3.562582, 5.648585, 7.593186], [5.365278, 7.299072, 6.734411], [5.363105, 4.871728, 5.849219], [3.570697, 6.455188, 5.344713], [7.106162, 0.940603, 14.154195], [1.769501, 2.478008, 15.286544], [7.136237, 4.107229, 15.845613], [7.115358, 1.7342, 16.778843], [1.768242, 3.350671, 17.555874], [3.585902, 0.07656, 0.106769], [5.371584, 1.661956, 0.834836], [7.160497, 3.297388, 1.653532], [7.1598, 0.877196, 2.6117], [5.365535, 2.466661, 3.073407], [5.362135, 7.9893, 4.21047], [1.779168, 2.410458, 12.988842], [7.140355, 4.0261, 12.427094], [7.124962, 1.648328, 11.50673], [1.780146, 3.262873, 10.71745], [5.357843, 0.859152, 9.916082], [7.145689, 2.472668, 9.116976], [1.781883, 4.065285, 8.324714], [5.360719, 1.659358, 7.565298], [7.149118, 3.305921, 6.731679], [7.152203, 0.872214, 5.823118], [5.36197, 2.462942, 5.32274], [1.776454, 4.696181, 14.113369], [3.762252, 6.511405, 15.312034], [1.767184, 8.204825, 16.195967], [1.769853, 5.715033, 16.642094], [3.591807, 7.342306, 17.614546], [5.401792, 4.056633, 0.039176], [7.162827, 5.651712, 0.784815], [1.804717, 7.305562, 1.689632], [1.790169, 4.864044, 2.532705], [7.160436, 6.442908, 3.063302], [7.153688, 4.005805, 4.191873], [3.6928, 6.435199, 12.959026], [1.780847, 8.112228, 12.124107], [1.779, 5.629191, 11.593086], [3.600549, 7.26119, 10.665864], [7.165219, 4.844956, 9.958696], [1.780807, 6.463784, 9.156799], [3.575352, 8.070586, 8.295405], [7.157216, 5.650577, 7.585424], [1.780265, 7.297157, 6.747655], [1.78498, 4.869093, 5.846015], [7.153078, 6.451831, 5.324194], [1.774517, 7.119823, 14.187642]]}, "relaxed_by_dft_angstrom": {"symbols": ["Cu", "Cu", "Cu", "Cu", "Cu", "Cu", "Cu", "Cu", "Cu", "Cu", "Cu", "Cu", "Cu", "Cu", "Cu", "Cu", "Cu", "Cu", "Cu", "Cu", "Cu", "Cu", "Cu", "Cu", "Cu", "Cu", "Cu", "Cu", "Cu", "Cu", "Cu", "Cu", "Cu", "Cu", "Cu", "Cu", "Cu", "Cu", "Cu", "Cu", "Cu", "Cu", "Cu", "Cu", "Cu", "Cu", "Cu", "Cu", "Cu", "Cu", "Cu", "Cu", "Cu", "Cu", "Cu", "Cu", "Cu", "Cu", "Cu", "Cu", "Cu", "Cu", "Cu", "Cu", "Cu", "Cu", "Cu", "Cu", "Cu", "Cu", "Cu", "Cu", "Cu", "Cu", "Cu", "Cu", "Cu", "Cu", "Cu", "Cu", "Cu", "Cu", "Cu", "Cu", "Cu", "Cu", "Cu", "Cu", "Zn"], "cell": [[7.1536, 0.0, 0.0], [0.0, 7.997968, 0.0], [1.758593, 0.866447, 18.300013]], "positions": [[3.597877, 0.939596, 14.152397], [5.346931, 2.539469, 15.275352], [3.558861, 4.106112, 15.84784], [3.575877, 1.7324, 16.776628], [5.345536, 3.32917, 17.583259], [7.162172, 0.103629, 0.174003], [1.799381, 1.660987, 0.831035], [3.585857, 3.30231, 1.644385], [3.583232, 0.870122, 2.580998], [1.802462, 2.467079, 3.065506], [1.79544, 7.989672, 4.211578], [5.35542, 2.46212, 12.996053], [3.570172, 4.026906, 12.427154], [3.588469, 1.649446, 11.505442], [5.357656, 3.256159, 10.693498], [1.782045, 0.884302, 9.857568], [3.571965, 2.472845, 9.115553], [5.360322, 4.072195, 8.32308], [1.782765, 1.663506, 7.543817], [3.573141, 3.307523, 6.730856], [3.573117, 0.874451, 5.831124], [1.785013, 2.468125, 5.311518], [5.351337, 4.854185, 14.124374], [6.934425, 6.514186, 15.31105], [5.347069, 8.199499, 15.948461], [5.347515, 5.638407, 16.824239], [7.097873, 7.34214, 17.615338], [1.771506, 4.056738, 0.039699], [3.585152, 5.637803, 0.843603], [5.36425, 7.305564, 1.68933], [5.376633, 4.863969, 2.530839], [3.58432, 6.440707, 3.091531], [3.580888, 4.011304, 4.191465], [7.015567, 6.43261, 12.958456], [5.355217, 8.095249, 12.383361], [5.355601, 5.586635, 11.480633], [7.114647, 7.26155, 10.667402], [3.549923, 4.843709, 9.960398], [5.359757, 6.452351, 9.112495], [7.144203, 8.072228, 8.297462], [3.562582, 5.648585, 7.593186], [5.365278, 7.299072, 6.734411], [5.363105, 4.871728, 5.849219], [3.570697, 6.455188, 5.344713], [7.106162, 0.940603, 14.154195], [1.769501, 2.478008, 15.286544], [7.136237, 4.107229, 15.845613], [7.115358, 1.7342, 16.778843], [1.768242, 3.350671, 17.555874], [3.585902, 0.07656, 0.106769], [5.371584, 1.661956, 0.834836], [7.160497, 3.297388, 1.653532], [7.1598, 0.877196, 2.6117], [5.365535, 2.466661, 3.073407], [5.362135, 7.9893, 4.21047], [1.779168, 2.410458, 12.988842], [7.140355, 4.0261, 12.427094], [7.124962, 1.648328, 11.50673], [1.780146, 3.262873, 10.71745], [5.357843, 0.859152, 9.916082], [7.145689, 2.472668, 9.116976], [1.781883, 4.065285, 8.324714], [5.360719, 1.659358, 7.565298], [7.149118, 3.305921, 6.731679], [7.152203, 0.872214, 5.823118], [5.36197, 2.462942, 5.32274], [1.776454, 4.696181, 14.113369], [3.762252, 6.511405, 15.312034], [1.767184, 8.204825, 16.195967], [1.769853, 5.715033, 16.642094], [3.591807, 7.342306, 17.614546], [5.401792, 4.056633, 0.039176], [7.162827, 5.651712, 0.784815], [1.804717, 7.305562, 1.689632], [1.790169, 4.864044, 2.532705], [7.160436, 6.442908, 3.063302], [7.153688, 4.005805, 4.191873], [3.6928, 6.435199, 12.959026], [1.780847, 8.112228, 12.124107], [1.779, 5.629191, 11.593086], [3.600549, 7.26119, 10.665864], [7.165219, 4.844956, 9.958696], [1.780807, 6.463784, 9.156799], [3.575352, 8.070586, 8.295405], [7.157216, 5.650577, 7.585424], [1.780265, 7.297157, 6.747655], [1.78498, 4.869093, 5.846015], [7.153078, 6.451831, 5.324194], [1.774517, 7.119823, 14.187642]]}}, {"cell": "clean Σ9(221) tilt boundary", "dft_version": "0.2.0", "k_mesh": [4, 4, 2], "energy_eV": -636592.3994712739, "stress_GPa": [[0.9708, -0.0, -0.0], [-0.0, -0.3315, -0.0619], [-0.0, -0.0619, -0.0917]], "total_site_moment_bohr_magnetons": 0.0, "start_made_by": "relaxation in the learned potential PET-OMat", "start_angstrom": {"symbols": ["Cu", "Cu", "Cu", "Cu", "Cu", "Cu", "Cu", "Cu", "Cu", "Cu", "Cu", "Cu", "Cu", "Cu", "Cu", "Cu", "Cu", "Cu", "Cu", "Cu", "Cu", "Cu", "Cu", "Cu", "Cu", "Cu", "Cu", "Cu", "Cu", "Cu", "Cu", "Cu", "Cu", "Cu", "Cu", "Cu", "Cu", "Cu", "Cu", "Cu", "Cu", "Cu", "Cu", "Cu", "Cu", "Cu", "Cu", "Cu", "Cu", "Cu", "Cu", "Cu", "Cu", "Cu", "Cu", "Cu", "Cu", "Cu", "Cu", "Cu", "Cu", "Cu", "Cu", "Cu", "Cu", "Cu", "Cu", "Cu", "Cu", "Cu", "Cu", "Cu", "Cu", "Cu", "Cu", "Cu", "Cu", "Cu", "Cu", "Cu", "Cu", "Cu", "Cu", "Cu", "Cu", "Cu", "Cu", "Cu", "Cu", "Cu", "Cu", "Cu", "Cu", "Cu", "Cu", "Cu"], "cell": [[7.587539, -0.0, -0.0], [-0.0, 7.587539, -0.0], [-0.0, 2.402721, 19.598203]], "positions": [[5.68812, 9.375625, 15.15162], [6.95271, 3.921961, 15.783178], [5.68812, 6.052104, 16.300645], [6.95271, 8.132839, 16.919518], [5.68812, 2.650113, 17.546011], [6.95271, 4.77967, 18.116128], [5.68812, 6.873918, 18.711357], [6.95271, 8.972831, 19.317715], [0.629761, 1.107482, 0.306869], [1.894351, 3.206395, 0.913228], [0.629761, 5.300643, 1.508456], [1.894351, 7.430201, 2.078573], [0.629761, 1.947474, 2.705067], [1.894351, 4.02821, 3.323939], [0.629761, 6.158352, 3.841406], [1.894351, 0.704688, 4.472964], [6.95271, 7.332763, 14.467547], [6.95271, 3.095107, 13.490438], [5.68812, 5.159107, 13.942937], [0.629761, 6.926762, 12.363475], [6.95271, 8.973816, 11.868933], [0.629761, 3.618457, 11.425226], [6.95271, 5.651525, 10.679329], [0.629761, 7.741264, 10.023437], [6.95271, 2.33905, 9.601147], [0.629761, 4.428788, 8.945255], [6.95271, 6.461857, 8.199358], [0.629761, 1.106497, 7.755652], [6.95271, 3.153552, 7.26111], [1.894351, 4.921206, 5.681647], [0.629761, 6.985206, 6.134146], [0.629761, 2.74755, 5.157038], [0.629761, 9.375625, 15.15162], [1.894351, 3.921961, 15.783178], [0.629761, 6.052104, 16.300645], [1.894351, 8.132839, 16.919518], [0.629761, 2.650113, 17.546011], [1.894351, 4.77967, 18.116128], [0.629761, 6.873918, 18.711357], [1.894351, 8.972831, 19.317715], [3.15894, 1.107482, 0.306869], [4.42353, 3.206395, 0.913228], [3.15894, 5.300643, 1.508456], [4.42353, 7.430201, 2.078573], [3.15894, 1.947474, 2.705067], [4.42353, 4.02821, 3.323939], [3.15894, 6.158352, 3.841406], [4.42353, 0.704688, 4.472964], [1.894351, 7.332763, 14.467547], [1.894351, 3.095107, 13.490438], [0.629761, 5.159107, 13.942937], [3.15894, 6.926762, 12.363475], [1.894351, 8.973816, 11.868933], [3.15894, 3.618457, 11.425226], [1.894351, 5.651525, 10.679329], [3.15894, 7.741264, 10.023437], [1.894351, 2.33905, 9.601147], [3.15894, 4.428788, 8.945255], [1.894351, 6.461857, 8.199358], [3.15894, 1.106497, 7.755652], [1.894351, 3.153552, 7.26111], [4.42353, 4.921206, 5.681647], [3.15894, 6.985206, 6.134146], [3.15894, 2.74755, 5.157038], [3.15894, 9.375625, 15.15162], [4.42353, 3.921961, 15.783178], [3.15894, 6.052104, 16.300645], [4.42353, 8.132839, 16.919518], [3.15894, 2.650113, 17.546011], [4.42353, 4.77967, 18.116128], [3.15894, 6.873918, 18.711357], [4.42353, 8.972831, 19.317715], [5.68812, 1.107482, 0.306869], [6.95271, 3.206395, 0.913228], [5.68812, 5.300643, 1.508456], [6.95271, 7.430201, 2.078573], [5.68812, 1.947474, 2.705067], [6.95271, 4.02821, 3.323939], [5.68812, 6.158352, 3.841406], [6.95271, 0.704688, 4.472964], [4.42353, 7.332763, 14.467547], [4.42353, 3.095107, 13.490438], [3.15894, 5.159107, 13.942937], [5.68812, 6.926762, 12.363475], [4.42353, 8.973816, 11.868933], [5.68812, 3.618457, 11.425226], [4.42353, 5.651525, 10.679329], [5.68812, 7.741264, 10.023437], [4.42353, 2.33905, 9.601147], [5.68812, 4.428788, 8.945255], [4.42353, 6.461857, 8.199358], [5.68812, 1.106497, 7.755652], [4.42353, 3.153552, 7.26111], [6.95271, 4.921206, 5.681647], [5.68812, 6.985206, 6.134146], [5.68812, 2.74755, 5.157038]]}, "relaxed_by_dft_angstrom": {"symbols": ["Cu", "Cu", "Cu", "Cu", "Cu", "Cu", "Cu", "Cu", "Cu", "Cu", "Cu", "Cu", "Cu", "Cu", "Cu", "Cu", "Cu", "Cu", "Cu", "Cu", "Cu", "Cu", "Cu", "Cu", "Cu", "Cu", "Cu", "Cu", "Cu", "Cu", "Cu", "Cu", "Cu", "Cu", "Cu", "Cu", "Cu", "Cu", "Cu", "Cu", "Cu", "Cu", "Cu", "Cu", "Cu", "Cu", "Cu", "Cu", "Cu", "Cu", "Cu", "Cu", "Cu", "Cu", "Cu", "Cu", "Cu", "Cu", "Cu", "Cu", "Cu", "Cu", "Cu", "Cu", "Cu", "Cu", "Cu", "Cu", "Cu", "Cu", "Cu", "Cu", "Cu", "Cu", "Cu", "Cu", "Cu", "Cu", "Cu", "Cu", "Cu", "Cu", "Cu", "Cu", "Cu", "Cu", "Cu", "Cu", "Cu", "Cu", "Cu", "Cu", "Cu", "Cu", "Cu", "Cu"], "cell": [[7.587539, 0.0, 0.0], [0.0, 7.587539, 0.0], [0.0, 2.402721, 19.598203]], "positions": [[5.68812, 9.375625, 15.15162], [6.95271, 3.921961, 15.783178], [5.68812, 6.052104, 16.300645], [6.95271, 8.132839, 16.919518], [5.68812, 2.650113, 17.546011], [6.95271, 4.77967, 18.116128], [5.68812, 6.873918, 18.711357], [6.95271, 8.972831, 19.317715], [0.629761, 1.107482, 0.306869], [1.894351, 3.206395, 0.913228], [0.629761, 5.300643, 1.508456], [1.894351, 7.430201, 2.078573], [0.629761, 1.947474, 2.705067], [1.894351, 4.02821, 3.323939], [0.629761, 6.158352, 3.841406], [1.894351, 0.704688, 4.472964], [6.95271, 7.332763, 14.467547], [6.95271, 3.095107, 13.490438], [5.68812, 5.159107, 13.942937], [0.629761, 6.926762, 12.363475], [6.95271, 8.973816, 11.868933], [0.629761, 3.618457, 11.425226], [6.95271, 5.651525, 10.679329], [0.629761, 7.741264, 10.023437], [6.95271, 2.33905, 9.601147], [0.629761, 4.428788, 8.945255], [6.95271, 6.461857, 8.199358], [0.629761, 1.106497, 7.755652], [6.95271, 3.153552, 7.26111], [1.894351, 4.921206, 5.681647], [0.629761, 6.985206, 6.134146], [0.629761, 2.74755, 5.157038], [0.629761, 9.375625, 15.15162], [1.894351, 3.921961, 15.783178], [0.629761, 6.052104, 16.300645], [1.894351, 8.132839, 16.919518], [0.629761, 2.650113, 17.546011], [1.894351, 4.77967, 18.116128], [0.629761, 6.873918, 18.711357], [1.894351, 8.972831, 19.317715], [3.15894, 1.107482, 0.306869], [4.42353, 3.206395, 0.913228], [3.15894, 5.300643, 1.508456], [4.42353, 7.430201, 2.078573], [3.15894, 1.947474, 2.705067], [4.42353, 4.02821, 3.323939], [3.15894, 6.158352, 3.841406], [4.42353, 0.704688, 4.472964], [1.894351, 7.332763, 14.467547], [1.894351, 3.095107, 13.490438], [0.629761, 5.159107, 13.942937], [3.15894, 6.926762, 12.363475], [1.894351, 8.973816, 11.868933], [3.15894, 3.618457, 11.425226], [1.894351, 5.651525, 10.679329], [3.15894, 7.741264, 10.023437], [1.894351, 2.33905, 9.601147], [3.15894, 4.428788, 8.945255], [1.894351, 6.461857, 8.199358], [3.15894, 1.106497, 7.755652], [1.894351, 3.153552, 7.26111], [4.42353, 4.921206, 5.681647], [3.15894, 6.985206, 6.134146], [3.15894, 2.74755, 5.157038], [3.15894, 9.375625, 15.15162], [4.42353, 3.921961, 15.783178], [3.15894, 6.052104, 16.300645], [4.42353, 8.132839, 16.919518], [3.15894, 2.650113, 17.546011], [4.42353, 4.77967, 18.116128], [3.15894, 6.873918, 18.711357], [4.42353, 8.972831, 19.317715], [5.68812, 1.107482, 0.306869], [6.95271, 3.206395, 0.913228], [5.68812, 5.300643, 1.508456], [6.95271, 7.430201, 2.078573], [5.68812, 1.947474, 2.705067], [6.95271, 4.02821, 3.323939], [5.68812, 6.158352, 3.841406], [6.95271, 0.704688, 4.472964], [4.42353, 7.332763, 14.467547], [4.42353, 3.095107, 13.490438], [3.15894, 5.159107, 13.942937], [5.68812, 6.926762, 12.363475], [4.42353, 8.973816, 11.868933], [5.68812, 3.618457, 11.425226], [4.42353, 5.651525, 10.679329], [5.68812, 7.741264, 10.023437], [4.42353, 2.33905, 9.601147], [5.68812, 4.428788, 8.945255], [4.42353, 6.461857, 8.199358], [5.68812, 1.106497, 7.755652], [4.42353, 3.153552, 7.26111], [6.95271, 4.921206, 5.681647], [5.68812, 6.985206, 6.134146], [5.68812, 2.74755, 5.157038]]}}, {"cell": "Σ9(221) tilt boundary with one Zn", "site": "in place of one Cu, 0.0 Å from site 5, with like sites only 2.53 Å apart, 11 neighbours at 2.50–2.61 Å and the next at 3.04", "energy_from_the_grain_eV": -0.074, "k_mesh": [4, 4, 2], "energy_eV": -633287.1821753724, "stress_GPa": [[0.809, -0.0, -0.0], [-0.0, -0.5775, -0.0963], [-0.0, -0.0963, -0.416]], "total_site_moment_bohr_magnetons": 0.0, "start_made_by": "relaxation in the learned potential PET-OMat", "start_angstrom": {"symbols": ["Cu", "Cu", "Cu", "Cu", "Cu", "Cu", "Cu", "Cu", "Cu", "Cu", "Cu", "Cu", "Cu", "Cu", "Cu", "Cu", "Cu", "Cu", "Cu", "Cu", "Cu", "Cu", "Cu", "Cu", "Cu", "Cu", "Cu", "Cu", "Cu", "Cu", "Cu", "Cu", "Cu", "Cu", "Cu", "Cu", "Cu", "Cu", "Cu", "Cu", "Cu", "Cu", "Cu", "Cu", "Cu", "Cu", "Cu", "Cu", "Cu", "Cu", "Cu", "Cu", "Cu", "Cu", "Cu", "Cu", "Cu", "Cu", "Cu", "Cu", "Cu", "Cu", "Cu", "Cu", "Cu", "Cu", "Cu", "Cu", "Cu", "Cu", "Cu", "Cu", "Cu", "Cu", "Cu", "Cu", "Cu", "Cu", "Cu", "Cu", "Cu", "Cu", "Cu", "Cu", "Cu", "Cu", "Cu", "Cu", "Cu", "Cu", "Cu", "Cu", "Cu", "Cu", "Cu", "Zn"], "cell": [[7.587539, 0.0, 0.0], [0.0, 7.587539, 0.0], [0.0, 2.402721, 19.598203]], "positions": [[5.689064, 9.378113, 15.154015], [6.953794, 3.925659, 15.785933], [5.689064, 6.052923, 16.303858], [6.953645, 8.134099, 16.921333], [5.689064, 2.650867, 17.545618], [6.953738, 4.779675, 18.11729], [5.689064, 6.873353, 18.710725], [6.9537, 8.97033, 19.315529], [0.631249, 1.106389, 0.305829], [1.895295, 3.206015, 0.911491], [0.632313, 5.298292, 1.506283], [1.895295, 7.426166, 2.075948], [0.632493, 1.946821, 2.700511], [1.895295, 4.023642, 3.327295], [0.633645, 6.153172, 3.841664], [1.895295, 0.70222, 4.463577], [6.953833, 7.335131, 14.476475], [6.953839, 3.100431, 13.497523], [5.689064, 5.163869, 13.944968], [0.631099, 6.942617, 12.374819], [6.953517, 8.982611, 11.876166], [0.631026, 3.628784, 11.436189], [6.954104, 5.664223, 10.697181], [0.630284, 7.749234, 10.028954], [6.954305, 2.349058, 9.616149], [0.632955, 4.446107, 8.968042], [6.953866, 6.468415, 8.201557], [0.631374, 1.117534, 7.762315], [6.96328, 3.175885, 7.290607], [1.895295, 4.928209, 5.685727], [0.634365, 7.000553, 6.136522], [0.639037, 2.742037, 5.170858], [0.630821, 9.378359, 15.154733], [1.895295, 3.92543, 15.78591], [0.630674, 6.053271, 16.303664], [1.895295, 8.134052, 16.922494], [0.630469, 2.651328, 17.54623], [1.895295, 4.780273, 18.117326], [0.630571, 6.873479, 18.711886], [1.895295, 8.972724, 19.315976], [3.15934, 1.106389, 0.305829], [4.424357, 3.20445, 0.911038], [3.158276, 5.298292, 1.506283], [4.423986, 7.422855, 2.071443], [3.158096, 1.946821, 2.700511], [4.418969, 4.030539, 3.321792], [3.156945, 6.153172, 3.841664], [4.416386, 0.686413, 4.451977], [1.895295, 7.334972, 14.477117], [1.895295, 3.099914, 13.497034], [0.630649, 5.164497, 13.943176], [3.15949, 6.942617, 12.374819], [1.895295, 8.984317, 11.872238], [3.159563, 3.628784, 11.436189], [1.895295, 5.666098, 10.698354], [3.160305, 7.749234, 10.028954], [1.895295, 2.348821, 9.609662], [3.157635, 4.446107, 8.968042], [1.895295, 6.471209, 8.205048], [3.159216, 1.117534, 7.762315], [1.895295, 3.173453, 7.278352], [4.417103, 4.937335, 5.695065], [3.156224, 7.000553, 6.136522], [3.151552, 2.742037, 5.170858], [3.159769, 9.378359, 15.154733], [4.424334, 3.925659, 15.785933], [3.159915, 6.053271, 16.303664], [4.424483, 8.134099, 16.921333], [3.16012, 2.651328, 17.54623], [4.424391, 4.779675, 18.11729], [3.160018, 6.873479, 18.711886], [4.424428, 8.97033, 19.315529], [5.689064, 1.105034, 0.303416], [6.953771, 3.20445, 0.911038], [5.689064, 5.295466, 1.507013], [6.954142, 7.422855, 2.071443], [5.689064, 1.94284, 2.694718], [6.959159, 4.030539, 3.321792], [5.689064, 6.151349, 3.84304], [6.961742, 0.686413, 4.451977], [4.424295, 7.335131, 14.476475], [4.424289, 3.100431, 13.497523], [3.15994, 5.164497, 13.943176], [5.689064, 6.940289, 12.375901], [4.424611, 8.982611, 11.876166], [5.689064, 3.629594, 11.437416], [4.424024, 5.664223, 10.697181], [5.689064, 7.746207, 10.034484], [4.423823, 2.349058, 9.616149], [5.689064, 4.444178, 8.966953], [4.424262, 6.468415, 8.201557], [5.689064, 1.115641, 7.77768], [4.414849, 3.175885, 7.290607], [6.961026, 4.937335, 5.695065], [5.689064, 7.003557, 6.137064], [5.689064, 2.719125, 5.190926]]}, "relaxed_by_dft_angstrom": {"symbols": ["Cu", "Cu", "Cu", "Cu", "Cu", "Cu", "Cu", "Cu", "Cu", "Cu", "Cu", "Cu", "Cu", "Cu", "Cu", "Cu", "Cu", "Cu", "Cu", "Cu", "Cu", "Cu", "Cu", "Cu", "Cu", "Cu", "Cu", "Cu", "Cu", "Cu", "Cu", "Cu", "Cu", "Cu", "Cu", "Cu", "Cu", "Cu", "Cu", "Cu", "Cu", "Cu", "Cu", "Cu", "Cu", "Cu", "Cu", "Cu", "Cu", "Cu", "Cu", "Cu", "Cu", "Cu", "Cu", "Cu", "Cu", "Cu", "Cu", "Cu", "Cu", "Cu", "Cu", "Cu", "Cu", "Cu", "Cu", "Cu", "Cu", "Cu", "Cu", "Cu", "Cu", "Cu", "Cu", "Cu", "Cu", "Cu", "Cu", "Cu", "Cu", "Cu", "Cu", "Cu", "Cu", "Cu", "Cu", "Cu", "Cu", "Cu", "Cu", "Cu", "Cu", "Cu", "Cu", "Zn"], "cell": [[7.587539, 0.0, 0.0], [0.0, 7.587539, 0.0], [0.0, 2.402721, 19.598203]], "positions": [[5.689064, 9.378113, 15.154015], [6.953794, 3.925659, 15.785933], [5.689064, 6.052923, 16.303858], [6.953645, 8.134099, 16.921333], [5.689064, 2.650867, 17.545618], [6.953738, 4.779675, 18.11729], [5.689064, 6.873353, 18.710725], [6.9537, 8.97033, 19.315529], [0.631249, 1.106389, 0.305829], [1.895295, 3.206015, 0.911491], [0.632313, 5.298292, 1.506283], [1.895295, 7.426166, 2.075948], [0.632493, 1.946821, 2.700511], [1.895295, 4.023642, 3.327295], [0.633645, 6.153172, 3.841664], [1.895295, 0.70222, 4.463577], [6.953833, 7.335131, 14.476475], [6.953839, 3.100431, 13.497523], [5.689064, 5.163869, 13.944968], [0.631099, 6.942617, 12.374819], [6.953517, 8.982611, 11.876166], [0.631026, 3.628784, 11.436189], [6.954104, 5.664223, 10.697181], [0.630284, 7.749234, 10.028954], [6.954305, 2.349058, 9.616149], [0.632955, 4.446107, 8.968042], [6.953866, 6.468415, 8.201557], [0.631374, 1.117534, 7.762315], [6.96328, 3.175885, 7.290607], [1.895295, 4.928209, 5.685727], [0.634365, 7.000553, 6.136522], [0.639037, 2.742037, 5.170858], [0.630821, 9.378359, 15.154733], [1.895295, 3.92543, 15.78591], [0.630674, 6.053271, 16.303664], [1.895295, 8.134052, 16.922494], [0.630469, 2.651328, 17.54623], [1.895295, 4.780273, 18.117326], [0.630571, 6.873479, 18.711886], [1.895295, 8.972724, 19.315976], [3.15934, 1.106389, 0.305829], [4.424357, 3.20445, 0.911038], [3.158276, 5.298292, 1.506283], [4.423986, 7.422855, 2.071443], [3.158096, 1.946821, 2.700511], [4.418969, 4.030539, 3.321792], [3.156945, 6.153172, 3.841664], [4.416386, 0.686413, 4.451977], [1.895295, 7.334972, 14.477117], [1.895295, 3.099914, 13.497034], [0.630649, 5.164497, 13.943176], [3.15949, 6.942617, 12.374819], [1.895295, 8.984317, 11.872238], [3.159563, 3.628784, 11.436189], [1.895295, 5.666098, 10.698354], [3.160305, 7.749234, 10.028954], [1.895295, 2.348821, 9.609662], [3.157635, 4.446107, 8.968042], [1.895295, 6.471209, 8.205048], [3.159216, 1.117534, 7.762315], [1.895295, 3.173453, 7.278352], [4.417103, 4.937335, 5.695065], [3.156224, 7.000553, 6.136522], [3.151552, 2.742037, 5.170858], [3.159769, 9.378359, 15.154733], [4.424334, 3.925659, 15.785933], [3.159915, 6.053271, 16.303664], [4.424483, 8.134099, 16.921333], [3.16012, 2.651328, 17.54623], [4.424391, 4.779675, 18.11729], [3.160018, 6.873479, 18.711886], [4.424428, 8.97033, 19.315529], [5.689064, 1.105034, 0.303416], [6.953771, 3.20445, 0.911038], [5.689064, 5.295466, 1.507013], [6.954142, 7.422855, 2.071443], [5.689064, 1.94284, 2.694718], [6.959159, 4.030539, 3.321792], [5.689064, 6.151349, 3.84304], [6.961742, 0.686413, 4.451977], [4.424295, 7.335131, 14.476475], [4.424289, 3.100431, 13.497523], [3.15994, 5.164497, 13.943176], [5.689064, 6.940289, 12.375901], [4.424611, 8.982611, 11.876166], [5.689064, 3.629594, 11.437416], [4.424024, 5.664223, 10.697181], [5.689064, 7.746207, 10.034484], [4.423823, 2.349058, 9.616149], [5.689064, 4.444178, 8.966953], [4.424262, 6.468415, 8.201557], [5.689064, 1.115641, 7.77768], [4.414849, 3.175885, 7.290607], [6.961026, 4.937335, 5.695065], [5.689064, 7.003557, 6.137064], [5.689064, 2.719125, 5.190926]]}}, {"cell": "Σ9(221) tilt boundary with one Zn", "site": "in place of one Cu, 0.0 Å from site 2, with like sites only 2.53 Å apart, 10 neighbours at 2.39–2.54 Å and the next at 3.43", "energy_from_the_grain_eV": -0.063, "k_mesh": [4, 4, 2], "energy_eV": -633287.1712578874, "stress_GPa": [[0.7777, -0.0, -0.0], [-0.0, -0.5796, 0.0081], [-0.0, 0.0081, -0.4407]], "total_site_moment_bohr_magnetons": 0.0, "start_made_by": "relaxation in the learned potential PET-OMat", "start_angstrom": {"symbols": ["Cu", "Cu", "Cu", "Cu", "Cu", "Cu", "Cu", "Cu", "Cu", "Cu", "Cu", "Cu", "Cu", "Cu", "Cu", "Cu", "Cu", "Cu", "Cu", "Cu", "Cu", "Cu", "Cu", "Cu", "Cu", "Cu", "Cu", "Cu", "Cu", "Cu", "Cu", "Cu", "Cu", "Cu", "Cu", "Cu", "Cu", "Cu", "Cu", "Cu", "Cu", "Cu", "Cu", "Cu", "Cu", "Cu", "Cu", "Cu", "Cu", "Cu", "Cu", "Cu", "Cu", "Cu", "Cu", "Cu", "Cu", "Cu", "Cu", "Cu", "Zn", "Cu", "Cu", "Cu", "Cu", "Cu", "Cu", "Cu", "Cu", "Cu", "Cu", "Cu", "Cu", "Cu", "Cu", "Cu", "Cu", "Cu", "Cu", "Cu", "Cu", "Cu", "Cu", "Cu", "Cu", "Cu", "Cu", "Cu", "Cu", "Cu", "Cu", "Cu", "Cu", "Cu", "Cu", "Cu"], "cell": [[7.587539, 0.0, 0.0], [0.0, 7.587539, 0.0], [0.0, 2.402721, 19.598203]], "positions": [[5.689064, 9.378448, 15.158775], [6.953484, 3.926763, 15.788346], [5.689064, 6.055237, 16.306604], [6.953432, 8.136799, 16.925097], [5.689064, 2.655638, 17.549178], [6.953689, 4.784547, 18.120004], [5.689064, 6.87894, 18.715097], [6.953434, 8.978752, 19.318606], [0.630613, 1.112696, 0.307626], [1.895295, 3.210854, 0.910502], [0.630041, 5.30766, 1.504806], [1.895295, 7.434876, 2.076402], [0.630399, 1.952041, 2.70298], [1.895295, 4.03544, 3.308903], [0.627654, 6.167296, 3.83691], [1.895295, 0.709661, 4.470374], [6.953626, 7.335038, 14.478644], [6.952921, 3.096617, 13.499515], [5.689064, 5.162295, 13.947107], [0.630069, 6.93388, 12.3783], [6.953509, 8.97733, 11.875732], [0.630083, 3.617332, 11.438655], [6.951368, 5.654952, 10.701893], [0.630425, 7.735371, 10.037631], [6.951487, 2.338187, 9.611411], [0.624416, 4.435567, 8.97436], [6.952103, 6.45534, 8.203287], [0.620462, 1.094843, 7.774995], [6.9424, 3.157652, 7.268104], [1.895295, 4.937409, 5.650313], [0.630996, 6.992657, 6.135671], [0.621617, 2.758178, 5.140168], [0.630528, 9.378457, 15.157817], [1.895295, 3.926301, 15.788678], [0.630585, 6.055561, 16.305703], [1.895295, 8.136843, 16.924041], [0.63045, 2.655101, 17.548369], [1.895295, 4.784309, 18.118677], [0.630631, 6.878732, 18.713247], [1.895295, 8.978467, 19.317034], [3.159976, 1.112696, 0.307626], [4.424336, 3.211976, 0.914447], [3.160548, 5.30766, 1.504806], [4.42522, 7.436785, 2.078048], [3.16019, 1.952041, 2.70298], [4.425679, 4.038244, 3.320247], [3.162935, 6.167296, 3.83691], [4.42466, 0.70988, 4.472824], [1.895295, 7.33493, 14.47812], [1.895295, 3.097902, 13.500266], [0.630364, 5.16098, 13.948043], [3.16052, 6.93388, 12.3783], [1.895295, 8.975147, 11.882747], [3.160506, 3.617332, 11.438655], [1.895295, 5.652227, 10.703403], [3.160165, 7.735371, 10.037631], [1.895295, 2.334315, 9.617887], [3.166174, 4.435567, 8.97436], [1.895295, 6.459331, 8.207308], [3.170127, 1.094843, 7.774995], [1.895295, 3.16367, 7.253875], [4.426264, 4.928633, 5.683875], [3.159593, 6.992657, 6.135671], [3.168973, 2.758178, 5.140168], [3.160061, 9.378457, 15.157817], [4.424645, 3.926763, 15.788346], [3.160004, 6.055561, 16.305703], [4.424696, 8.136799, 16.925097], [3.160139, 2.655101, 17.548369], [4.424439, 4.784547, 18.120004], [3.159958, 6.878732, 18.713247], [4.424694, 8.978752, 19.318606], [5.689064, 1.113925, 0.30877], [6.953792, 3.211976, 0.914447], [5.689064, 5.307904, 1.508216], [6.952909, 7.436785, 2.078048], [5.689064, 1.954514, 2.706177], [6.952449, 4.038244, 3.320247], [5.689064, 6.166484, 3.842223], [6.953468, 0.70988, 4.472824], [4.424502, 7.335038, 14.478644], [4.425207, 3.096617, 13.499515], [3.160225, 5.16098, 13.948043], [5.689064, 6.938073, 12.377421], [4.424619, 8.97733, 11.875732], [5.689064, 3.619518, 11.436781], [4.426761, 5.654952, 10.701893], [5.689064, 7.738418, 10.031297], [4.426641, 2.338187, 9.611411], [5.689064, 4.431339, 8.965506], [4.426025, 6.45534, 8.203287], [5.689064, 1.102706, 7.764705], [4.435728, 3.157652, 7.268104], [6.951864, 4.928633, 5.683875], [5.689064, 6.992699, 6.136357], [5.689064, 2.753579, 5.155347]]}, "relaxed_by_dft_angstrom": {"symbols": ["Cu", "Cu", "Cu", "Cu", "Cu", "Cu", "Cu", "Cu", "Cu", "Cu", "Cu", "Cu", "Cu", "Cu", "Cu", "Cu", "Cu", "Cu", "Cu", "Cu", "Cu", "Cu", "Cu", "Cu", "Cu", "Cu", "Cu", "Cu", "Cu", "Cu", "Cu", "Cu", "Cu", "Cu", "Cu", "Cu", "Cu", "Cu", "Cu", "Cu", "Cu", "Cu", "Cu", "Cu", "Cu", "Cu", "Cu", "Cu", "Cu", "Cu", "Cu", "Cu", "Cu", "Cu", "Cu", "Cu", "Cu", "Cu", "Cu", "Cu", "Zn", "Cu", "Cu", "Cu", "Cu", "Cu", "Cu", "Cu", "Cu", "Cu", "Cu", "Cu", "Cu", "Cu", "Cu", "Cu", "Cu", "Cu", "Cu", "Cu", "Cu", "Cu", "Cu", "Cu", "Cu", "Cu", "Cu", "Cu", "Cu", "Cu", "Cu", "Cu", "Cu", "Cu", "Cu", "Cu"], "cell": [[7.587539, 0.0, 0.0], [0.0, 7.587539, 0.0], [0.0, 2.402721, 19.598203]], "positions": [[5.689064, 9.378448, 15.158775], [6.953484, 3.926763, 15.788346], [5.689064, 6.055237, 16.306604], [6.953432, 8.136799, 16.925097], [5.689064, 2.655638, 17.549178], [6.953689, 4.784547, 18.120004], [5.689064, 6.87894, 18.715097], [6.953434, 8.978752, 19.318606], [0.630613, 1.112696, 0.307626], [1.895295, 3.210854, 0.910502], [0.630041, 5.30766, 1.504806], [1.895295, 7.434876, 2.076402], [0.630399, 1.952041, 2.70298], [1.895295, 4.03544, 3.308903], [0.627654, 6.167296, 3.83691], [1.895295, 0.709661, 4.470374], [6.953626, 7.335038, 14.478644], [6.952921, 3.096617, 13.499515], [5.689064, 5.162295, 13.947107], [0.630069, 6.93388, 12.3783], [6.953509, 8.97733, 11.875732], [0.630083, 3.617332, 11.438655], [6.951368, 5.654952, 10.701893], [0.630425, 7.735371, 10.037631], [6.951487, 2.338187, 9.611411], [0.624416, 4.435567, 8.97436], [6.952103, 6.45534, 8.203287], [0.620462, 1.094843, 7.774995], [6.9424, 3.157652, 7.268104], [1.895295, 4.937409, 5.650313], [0.630996, 6.992657, 6.135671], [0.621617, 2.758178, 5.140168], [0.630528, 9.378457, 15.157817], [1.895295, 3.926301, 15.788678], [0.630585, 6.055561, 16.305703], [1.895295, 8.136843, 16.924041], [0.63045, 2.655101, 17.548369], [1.895295, 4.784309, 18.118677], [0.630631, 6.878732, 18.713247], [1.895295, 8.978467, 19.317034], [3.159976, 1.112696, 0.307626], [4.424336, 3.211976, 0.914447], [3.160548, 5.30766, 1.504806], [4.42522, 7.436785, 2.078048], [3.16019, 1.952041, 2.70298], [4.425679, 4.038244, 3.320247], [3.162935, 6.167296, 3.83691], [4.42466, 0.70988, 4.472824], [1.895295, 7.33493, 14.47812], [1.895295, 3.097902, 13.500266], [0.630364, 5.16098, 13.948043], [3.16052, 6.93388, 12.3783], [1.895295, 8.975147, 11.882747], [3.160506, 3.617332, 11.438655], [1.895295, 5.652227, 10.703403], [3.160165, 7.735371, 10.037631], [1.895295, 2.334315, 9.617887], [3.166174, 4.435567, 8.97436], [1.895295, 6.459331, 8.207308], [3.170127, 1.094843, 7.774995], [1.895295, 3.16367, 7.253875], [4.426264, 4.928633, 5.683875], [3.159593, 6.992657, 6.135671], [3.168973, 2.758178, 5.140168], [3.160061, 9.378457, 15.157817], [4.424645, 3.926763, 15.788346], [3.160004, 6.055561, 16.305703], [4.424696, 8.136799, 16.925097], [3.160139, 2.655101, 17.548369], [4.424439, 4.784547, 18.120004], [3.159958, 6.878732, 18.713247], [4.424694, 8.978752, 19.318606], [5.689064, 1.113925, 0.30877], [6.953792, 3.211976, 0.914447], [5.689064, 5.307904, 1.508216], [6.952909, 7.436785, 2.078048], [5.689064, 1.954514, 2.706177], [6.952449, 4.038244, 3.320247], [5.689064, 6.166484, 3.842223], [6.953468, 0.70988, 4.472824], [4.424502, 7.335038, 14.478644], [4.425207, 3.096617, 13.499515], [3.160225, 5.16098, 13.948043], [5.689064, 6.938073, 12.377421], [4.424619, 8.97733, 11.875732], [5.689064, 3.619518, 11.436781], [4.426761, 5.654952, 10.701893], [5.689064, 7.738418, 10.031297], [4.426641, 2.338187, 9.611411], [5.689064, 4.431339, 8.965506], [4.426025, 6.45534, 8.203287], [5.689064, 1.102706, 7.764705], [4.435728, 3.157652, 7.268104], [6.951864, 4.928633, 5.683875], [5.689064, 6.992699, 6.136357], [5.689064, 2.753579, 5.155347]]}}, {"cell": "Σ9(221) tilt boundary with one Zn", "site": "in place of one Cu, 0.1 Å from site 4, with like sites only 2.53 Å apart, 11 neighbours at 2.38–2.91 Å and the next at 3.45", "energy_from_the_grain_eV": -0.063, "k_mesh": [4, 4, 2], "energy_eV": -633287.1714337657, "stress_GPa": [[0.8301, -0.0, -0.0], [-0.0, -0.5924, -0.0177], [-0.0, -0.0177, -0.3967]], "total_site_moment_bohr_magnetons": 0.0, "start_made_by": "relaxation in the learned potential PET-OMat", "start_angstrom": {"symbols": ["Cu", "Cu", "Cu", "Cu", "Cu", "Cu", "Cu", "Cu", "Cu", "Cu", "Cu", "Cu", "Cu", "Cu", "Cu", "Cu", "Cu", "Cu", "Cu", "Cu", "Cu", "Cu", "Cu", "Cu", "Cu", "Cu", "Cu", "Cu", "Cu", "Cu", "Cu", "Cu", "Cu", "Cu", "Cu", "Cu", "Cu", "Cu", "Cu", "Cu", "Cu", "Cu", "Cu", "Cu", "Cu", "Cu", "Cu", "Cu", "Cu", "Cu", "Cu", "Cu", "Cu", "Cu", "Cu", "Cu", "Cu", "Cu", "Cu", "Cu", "Cu", "Zn", "Cu", "Cu", "Cu", "Cu", "Cu", "Cu", "Cu", "Cu", "Cu", "Cu", "Cu", "Cu", "Cu", "Cu", "Cu", "Cu", "Cu", "Cu", "Cu", "Cu", "Cu", "Cu", "Cu", "Cu", "Cu", "Cu", "Cu", "Cu", "Cu", "Cu", "Cu", "Cu", "Cu", "Cu"], "cell": [[7.587539, 0.0, 0.0], [0.0, 7.587539, 0.0], [0.0, 2.402721, 19.598203]], "positions": [[5.689192, 9.378819, 15.155706], [6.95387, 3.926097, 15.787469], [5.689053, 6.057185, 16.303617], [6.953671, 8.136822, 16.922329], [5.689207, 2.654329, 17.547943], [6.953351, 4.784964, 18.117027], [5.689004, 6.879147, 18.712951], [6.953677, 8.976586, 19.318279], [0.630705, 1.114024, 0.304288], [1.895029, 3.212843, 0.911634], [0.630705, 5.304294, 1.510597], [1.893985, 7.435414, 2.073763], [0.630705, 1.957148, 2.698452], [1.895076, 4.032109, 3.329361], [0.630705, 6.163635, 3.841781], [1.89166, 0.712836, 4.457205], [6.953829, 7.336395, 14.471207], [6.954469, 3.098571, 13.497454], [5.689112, 5.1613, 13.949943], [0.630705, 6.92715, 12.367906], [6.953772, 8.974207, 11.880603], [0.630705, 3.621198, 11.434114], [6.954037, 5.65182, 10.68381], [0.630705, 7.741609, 10.031107], [6.954481, 2.342856, 9.615306], [0.630705, 4.429659, 8.951972], [6.95478, 6.459992, 8.200458], [0.630705, 1.10856, 7.770461], [6.955127, 3.153332, 7.269347], [1.882369, 4.93273, 5.694032], [0.630705, 7.008418, 6.131662], [0.630705, 2.748945, 5.16182], [0.630705, 9.378586, 15.155917], [1.895079, 3.926097, 15.787469], [0.630705, 6.056719, 16.303262], [1.895278, 8.136822, 16.922329], [0.630705, 2.654288, 17.547845], [1.895597, 4.784964, 18.117027], [0.630705, 6.879072, 18.712611], [1.895272, 8.976586, 19.318279], [3.159864, 1.112239, 0.306006], [4.424474, 3.210035, 0.907891], [3.159978, 5.304357, 1.509528], [4.424474, 7.433188, 2.07527], [3.159103, 1.954684, 2.699502], [4.424474, 4.028561, 3.318506], [3.155091, 6.16602, 3.840441], [4.424474, 0.713666, 4.458233], [1.895119, 7.336395, 14.471207], [1.894479, 3.098571, 13.497454], [0.630705, 5.162474, 13.947521], [3.158797, 6.923923, 12.370456], [1.895177, 8.974207, 11.880603], [3.159242, 3.622303, 11.437623], [1.894912, 5.65182, 10.68381], [3.158617, 7.740146, 10.040012], [1.894467, 2.342856, 9.615306], [3.161252, 4.428684, 8.952538], [1.894169, 6.459992, 8.200458], [3.153703, 1.104679, 7.785606], [1.893822, 3.153332, 7.269347], [4.424474, 4.933931, 5.735973], [3.150623, 7.022539, 6.1335], [3.155704, 2.739579, 5.165125], [3.159757, 9.378819, 15.155706], [4.424474, 3.925981, 15.788098], [3.159896, 6.057185, 16.303617], [4.424474, 8.136895, 16.921784], [3.159742, 2.654329, 17.547943], [4.424474, 4.784297, 18.116178], [3.159945, 6.879147, 18.712951], [4.424474, 8.976679, 19.317317], [5.689085, 1.112239, 0.306006], [6.95392, 3.212843, 0.911634], [5.68897, 5.304357, 1.509528], [6.954964, 7.435414, 2.073763], [5.689845, 1.954684, 2.699502], [6.953873, 4.032109, 3.329361], [5.693857, 6.16602, 3.840441], [6.957288, 0.712836, 4.457205], [4.424474, 7.336909, 14.470772], [4.424474, 3.099806, 13.498474], [3.159836, 5.1613, 13.949943], [5.690151, 6.923923, 12.370456], [4.424474, 8.971508, 11.888015], [5.689706, 3.622303, 11.437623], [4.424474, 5.650801, 10.686386], [5.690332, 7.740146, 10.040012], [4.424474, 2.340434, 9.626013], [5.687696, 4.428684, 8.952538], [4.424474, 6.473896, 8.208569], [5.695246, 1.104679, 7.785606], [4.424474, 3.121721, 7.280461], [6.966579, 4.93273, 5.694032], [5.698325, 7.022539, 6.1335], [5.693244, 2.739579, 5.165125]]}, "relaxed_by_dft_angstrom": {"symbols": ["Cu", "Cu", "Cu", "Cu", "Cu", "Cu", "Cu", "Cu", "Cu", "Cu", "Cu", "Cu", "Cu", "Cu", "Cu", "Cu", "Cu", "Cu", "Cu", "Cu", "Cu", "Cu", "Cu", "Cu", "Cu", "Cu", "Cu", "Cu", "Cu", "Cu", "Cu", "Cu", "Cu", "Cu", "Cu", "Cu", "Cu", "Cu", "Cu", "Cu", "Cu", "Cu", "Cu", "Cu", "Cu", "Cu", "Cu", "Cu", "Cu", "Cu", "Cu", "Cu", "Cu", "Cu", "Cu", "Cu", "Cu", "Cu", "Cu", "Cu", "Cu", "Zn", "Cu", "Cu", "Cu", "Cu", "Cu", "Cu", "Cu", "Cu", "Cu", "Cu", "Cu", "Cu", "Cu", "Cu", "Cu", "Cu", "Cu", "Cu", "Cu", "Cu", "Cu", "Cu", "Cu", "Cu", "Cu", "Cu", "Cu", "Cu", "Cu", "Cu", "Cu", "Cu", "Cu", "Cu"], "cell": [[7.587539, 0.0, 0.0], [0.0, 7.587539, 0.0], [0.0, 2.402721, 19.598203]], "positions": [[5.689192, 9.378819, 15.155706], [6.95387, 3.926097, 15.787469], [5.689053, 6.057185, 16.303617], [6.953671, 8.136822, 16.922329], [5.689207, 2.654329, 17.547943], [6.953351, 4.784964, 18.117027], [5.689004, 6.879147, 18.712951], [6.953677, 8.976586, 19.318279], [0.630705, 1.114024, 0.304288], [1.895029, 3.212843, 0.911634], [0.630705, 5.304294, 1.510597], [1.893985, 7.435414, 2.073763], [0.630705, 1.957148, 2.698452], [1.895076, 4.032109, 3.329361], [0.630705, 6.163635, 3.841781], [1.89166, 0.712836, 4.457205], [6.953829, 7.336395, 14.471207], [6.954469, 3.098571, 13.497454], [5.689112, 5.1613, 13.949943], [0.630705, 6.92715, 12.367906], [6.953772, 8.974207, 11.880603], [0.630705, 3.621198, 11.434114], [6.954037, 5.65182, 10.68381], [0.630705, 7.741609, 10.031107], [6.954481, 2.342856, 9.615306], [0.630705, 4.429659, 8.951972], [6.95478, 6.459992, 8.200458], [0.630705, 1.10856, 7.770461], [6.955127, 3.153332, 7.269347], [1.882369, 4.93273, 5.694032], [0.630705, 7.008418, 6.131662], [0.630705, 2.748945, 5.16182], [0.630705, 9.378586, 15.155917], [1.895079, 3.926097, 15.787469], [0.630705, 6.056719, 16.303262], [1.895278, 8.136822, 16.922329], [0.630705, 2.654288, 17.547845], [1.895597, 4.784964, 18.117027], [0.630705, 6.879072, 18.712611], [1.895272, 8.976586, 19.318279], [3.159864, 1.112239, 0.306006], [4.424474, 3.210035, 0.907891], [3.159978, 5.304357, 1.509528], [4.424474, 7.433188, 2.07527], [3.159103, 1.954684, 2.699502], [4.424474, 4.028561, 3.318506], [3.155091, 6.16602, 3.840441], [4.424474, 0.713666, 4.458233], [1.895119, 7.336395, 14.471207], [1.894479, 3.098571, 13.497454], [0.630705, 5.162474, 13.947521], [3.158797, 6.923923, 12.370456], [1.895177, 8.974207, 11.880603], [3.159242, 3.622303, 11.437623], [1.894912, 5.65182, 10.68381], [3.158617, 7.740146, 10.040012], [1.894467, 2.342856, 9.615306], [3.161252, 4.428684, 8.952538], [1.894169, 6.459992, 8.200458], [3.153703, 1.104679, 7.785606], [1.893822, 3.153332, 7.269347], [4.424474, 4.933931, 5.735973], [3.150623, 7.022539, 6.1335], [3.155704, 2.739579, 5.165125], [3.159757, 9.378819, 15.155706], [4.424474, 3.925981, 15.788098], [3.159896, 6.057185, 16.303617], [4.424474, 8.136895, 16.921784], [3.159742, 2.654329, 17.547943], [4.424474, 4.784297, 18.116178], [3.159945, 6.879147, 18.712951], [4.424474, 8.976679, 19.317317], [5.689085, 1.112239, 0.306006], [6.95392, 3.212843, 0.911634], [5.68897, 5.304357, 1.509528], [6.954964, 7.435414, 2.073763], [5.689845, 1.954684, 2.699502], [6.953873, 4.032109, 3.329361], [5.693857, 6.16602, 3.840441], [6.957288, 0.712836, 4.457205], [4.424474, 7.336909, 14.470772], [4.424474, 3.099806, 13.498474], [3.159836, 5.1613, 13.949943], [5.690151, 6.923923, 12.370456], [4.424474, 8.971508, 11.888015], [5.689706, 3.622303, 11.437623], [4.424474, 5.650801, 10.686386], [5.690332, 7.740146, 10.040012], [4.424474, 2.340434, 9.626013], [5.687696, 4.428684, 8.952538], [4.424474, 6.473896, 8.208569], [5.695246, 1.104679, 7.785606], [4.424474, 3.121721, 7.280461], [6.966579, 4.93273, 5.694032], [5.698325, 7.022539, 6.1335], [5.693244, 2.739579, 5.165125]]}}, {"cell": "clean Σ5(100) twist boundary", "dft_version": "0.2.0", "k_mesh": [4, 4, 2], "energy_eV": -663116.5369925527, "stress_GPa": [[1.9178, -0.0, -0.0], [-0.0, 1.9178, -0.0], [-0.0, -0.0, 0.3681]], "total_site_moment_bohr_magnetons": 0.0, "start_made_by": "relaxation in the learned potential PET-OMat", "start_angstrom": {"symbols": ["Cu", "Cu", "Cu", "Cu", "Cu", "Cu", "Cu", "Cu", "Cu", "Cu", "Cu", "Cu", "Cu", "Cu", "Cu", "Cu", "Cu", "Cu", "Cu", "Cu", "Cu", "Cu", "Cu", "Cu", "Cu", "Cu", "Cu", "Cu", "Cu", "Cu", "Cu", "Cu", "Cu", "Cu", "Cu", "Cu", "Cu", "Cu", "Cu", "Cu", "Cu", "Cu", "Cu", "Cu", "Cu", "Cu", "Cu", "Cu", "Cu", "Cu", "Cu", "Cu", "Cu", "Cu", "Cu", "Cu", "Cu", "Cu", "Cu", "Cu", "Cu", "Cu", "Cu", "Cu", "Cu", "Cu", "Cu", "Cu", "Cu", "Cu", "Cu", "Cu", "Cu", "Cu", "Cu", "Cu", "Cu", "Cu", "Cu", "Cu", "Cu", "Cu", "Cu", "Cu", "Cu", "Cu", "Cu", "Cu", "Cu", "Cu", "Cu", "Cu", "Cu", "Cu", "Cu", "Cu", "Cu", "Cu", "Cu", "Cu"], "cell": [[7.587539, -2.52918, 0.0], [2.52918, 7.587539, 0.0], [0.0, 0.0, 18.470154]], "positions": [[7.261656, 2.404228, 14.941692], [2.287667, 2.34322, 14.941692], [2.275986, 4.945088, 14.718425], [9.851844, 5.017777, 14.941692], [7.407034, -0.10159, 14.941692], [8.618643, 3.662441, 16.676034], [3.520868, 3.698556, 16.676034], [6.051698, 1.131611, 16.676034], [1.011396, 1.151319, 16.74681], [8.616992, 1.171027, 16.676034], [9.851674, 4.936952, 0.010568], [7.326209, -0.10142, 0.010568], [7.342481, 2.404058, 0.010568], [2.287837, 2.424045, 0.010568], [2.275986, 4.945088, 0.010568], [1.011396, 1.151319, 1.74448], [8.616992, 1.171027, 1.815255], [8.618643, 3.662441, 1.815255], [3.520868, 3.698556, 1.815255], [6.051698, 1.131611, 1.815255], [2.287667, 2.34322, 3.549598], [2.275986, 4.945088, 3.772865], [4.793484, 2.488598, 3.549598], [7.407034, -0.10159, 3.549598], [7.261656, 2.404228, 3.549598], [8.144241, 2.110033, 12.784675], [2.581862, 3.225805, 12.784675], [9.557648, 4.135192, 12.784675], [6.524449, 0.192605, 12.784675], [1.011396, 1.151319, 13.007942], [2.275986, 4.945088, 10.979556], [4.32593, 3.430202, 11.050332], [6.320052, 1.936674, 11.050332], [8.348638, 0.365964, 11.050332], [7.81358, 3.930795, 11.050332], [6.58921, 0.144246, 9.245645], [1.011396, 1.151319, 9.245645], [8.07948, 2.158392, 9.245645], [2.533503, 3.161043, 9.245645], [9.606008, 4.199954, 9.245645], [8.348638, 0.365964, 7.440958], [2.755221, 1.401616, 7.440958], [2.275986, 4.945088, 7.511734], [4.32593, 3.430202, 7.440958], [6.320052, 1.936674, 7.440958], [2.581862, 3.225805, 5.706615], [9.557648, 4.135192, 5.706615], [6.524449, 0.192605, 5.706615], [1.011396, 1.151319, 5.483348], [8.144241, 2.110033, 5.706615], [2.203297, -0.124952, 14.941692], [7.346026, 4.872399, 14.941692], [4.805165, -0.113271, 14.718425], [4.793484, 2.488598, 14.941692], [4.877854, 4.956769, 14.941692], [3.560284, 1.133261, 16.676034], [6.050047, -1.359803, 16.676034], [3.522518, 6.18997, 16.676034], [6.069755, 3.680498, 16.74681], [6.087813, 6.229386, 16.676034], [4.793315, 2.407773, 0.010568], [4.797029, 4.956939, 0.010568], [2.284122, -0.125121, 0.010568], [7.346196, 4.953224, 0.010568], [4.805165, -0.113271, 0.010568], [6.069755, 3.680498, 1.74448], [6.087813, 6.229386, 1.815255], [3.560284, 1.133261, 1.815255], [6.050047, -1.359803, 1.815255], [3.522518, 6.18997, 1.815255], [7.346026, 4.872399, 3.549598], [4.805165, -0.113271, 3.772865], [9.851844, 5.017777, 3.549598], [4.877854, 4.956769, 3.549598], [2.203297, -0.124952, 3.549598], [3.085882, -0.419147, 12.784675], [7.640221, 5.754985, 12.784675], [4.499289, 1.606012, 12.784675], [3.995269, 5.250964, 12.784675], [6.069755, 3.680498, 13.007942], [4.805165, -0.113271, 10.979556], [6.85511, -1.628157, 11.050332], [3.790872, 6.995033, 11.050332], [5.819459, 5.424323, 11.050332], [2.755221, 1.401616, 11.050332], [4.060031, 5.202605, 9.245645], [6.069755, 3.680498, 9.245645], [3.021121, -0.370788, 9.245645], [7.591862, 5.690223, 9.245645], [4.547649, 1.670774, 9.245645], [5.819459, 5.424323, 7.440958], [7.81358, 3.930795, 7.440958], [4.805165, -0.113271, 7.511734], [6.85511, -1.628157, 7.440958], [3.790872, 6.995033, 7.440958], [7.640221, 5.754985, 5.706615], [4.499289, 1.606012, 5.706615], [3.995269, 5.250964, 5.706615], [6.069755, 3.680498, 5.483348], [3.085882, -0.419147, 5.706615]]}, "relaxed_by_dft_angstrom": {"symbols": ["Cu", "Cu", "Cu", "Cu", "Cu", "Cu", "Cu", "Cu", "Cu", "Cu", "Cu", "Cu", "Cu", "Cu", "Cu", "Cu", "Cu", "Cu", "Cu", "Cu", "Cu", "Cu", "Cu", "Cu", "Cu", "Cu", "Cu", "Cu", "Cu", "Cu", "Cu", "Cu", "Cu", "Cu", "Cu", "Cu", "Cu", "Cu", "Cu", "Cu", "Cu", "Cu", "Cu", "Cu", "Cu", "Cu", "Cu", "Cu", "Cu", "Cu", "Cu", "Cu", "Cu", "Cu", "Cu", "Cu", "Cu", "Cu", "Cu", "Cu", "Cu", "Cu", "Cu", "Cu", "Cu", "Cu", "Cu", "Cu", "Cu", "Cu", "Cu", "Cu", "Cu", "Cu", "Cu", "Cu", "Cu", "Cu", "Cu", "Cu", "Cu", "Cu", "Cu", "Cu", "Cu", "Cu", "Cu", "Cu", "Cu", "Cu", "Cu", "Cu", "Cu", "Cu", "Cu", "Cu", "Cu", "Cu", "Cu", "Cu"], "cell": [[7.587539, -2.52918, 0.0], [2.52918, 7.587539, 0.0], [0.0, 0.0, 18.470154]], "positions": [[7.261656, 2.404228, 14.941692], [2.287667, 2.34322, 14.941692], [2.275986, 4.945088, 14.718425], [9.851844, 5.017777, 14.941692], [7.407034, -0.10159, 14.941692], [8.618643, 3.662441, 16.676035], [3.520868, 3.698556, 16.676035], [6.051698, 1.131611, 16.676035], [1.011396, 1.151319, 16.74681], [8.616992, 1.171027, 16.676035], [9.851674, 4.936952, 0.010568], [7.326209, -0.10142, 0.010568], [7.342481, 2.404058, 0.010568], [2.287836, 2.424045, 0.010568], [2.275986, 4.945088, 0.010568], [1.011396, 1.151319, 1.744479], [8.616992, 1.171027, 1.815255], [8.618643, 3.662441, 1.815255], [3.520868, 3.698556, 1.815255], [6.051698, 1.131611, 1.815255], [2.287667, 2.34322, 3.549598], [2.275986, 4.945088, 3.772865], [4.793484, 2.488598, 3.549598], [7.407034, -0.10159, 3.549598], [7.261656, 2.404228, 3.549598], [8.144241, 2.110032, 12.784675], [2.581862, 3.225805, 12.784675], [9.557649, 4.135192, 12.784675], [6.524449, 0.192605, 12.784675], [1.011396, 1.151319, 13.007942], [2.275986, 4.945088, 10.979556], [4.32593, 3.430202, 11.050332], [6.320052, 1.936674, 11.050332], [8.348638, 0.365964, 11.050332], [7.81358, 3.930795, 11.050332], [6.58921, 0.144246, 9.245645], [1.011396, 1.151319, 9.245645], [8.07948, 2.158392, 9.245645], [2.533503, 3.161043, 9.245645], [9.606008, 4.199954, 9.245645], [8.348638, 0.365964, 7.440958], [2.755221, 1.401616, 7.440958], [2.275986, 4.945088, 7.511733], [4.32593, 3.430202, 7.440958], [6.320052, 1.936674, 7.440958], [2.581862, 3.225805, 5.706615], [9.557649, 4.135192, 5.706615], [6.524449, 0.192605, 5.706615], [1.011396, 1.151319, 5.483348], [8.144241, 2.110032, 5.706615], [2.203297, -0.124952, 14.941692], [7.346026, 4.872399, 14.941692], [4.805165, -0.113271, 14.718425], [4.793484, 2.488598, 14.941692], [4.877854, 4.956769, 14.941692], [3.560283, 1.133261, 16.676035], [6.050047, -1.359803, 16.676035], [3.522518, 6.18997, 16.676035], [6.069755, 3.680498, 16.74681], [6.087813, 6.229386, 16.676035], [4.793315, 2.407773, 0.010568], [4.797029, 4.956939, 0.010568], [2.284122, -0.125122, 0.010568], [7.346196, 4.953224, 0.010568], [4.805165, -0.113271, 0.010568], [6.069755, 3.680498, 1.744479], [6.087813, 6.229386, 1.815255], [3.560283, 1.133261, 1.815255], [6.050047, -1.359803, 1.815255], [3.522518, 6.18997, 1.815255], [7.346026, 4.872399, 3.549598], [4.805165, -0.113271, 3.772865], [9.851844, 5.017777, 3.549598], [4.877854, 4.956769, 3.549598], [2.203297, -0.124952, 3.549598], [3.085882, -0.419147, 12.784675], [7.640221, 5.754985, 12.784675], [4.499289, 1.606012, 12.784675], [3.995269, 5.250964, 12.784675], [6.069755, 3.680498, 13.007942], [4.805165, -0.113271, 10.979556], [6.85511, -1.628158, 11.050332], [3.790872, 6.995033, 11.050332], [5.819459, 5.424323, 11.050332], [2.755221, 1.401616, 11.050332], [4.060031, 5.202605, 9.245645], [6.069755, 3.680498, 9.245645], [3.02112, -0.370788, 9.245645], [7.591862, 5.690223, 9.245645], [4.547648, 1.670774, 9.245645], [5.819459, 5.424323, 7.440958], [7.81358, 3.930795, 7.440958], [4.805165, -0.113271, 7.511733], [6.85511, -1.628158, 7.440958], [3.790872, 6.995033, 7.440958], [7.640221, 5.754985, 5.706615], [4.499289, 1.606012, 5.706615], [3.995269, 5.250964, 5.706615], [6.069755, 3.680498, 5.483348], [3.085882, -0.419147, 5.706615]]}}, {"cell": "Σ5(100) twist boundary with one Zn", "site": "in place of one Cu, 0.0 Å from site 2, 12 neighbours at 2.62–2.65 Å and the next at 3.52", "energy_from_the_grain_eV": -0.116, "k_mesh": [4, 4, 2], "energy_eV": -659811.3625511032, "stress_GPa": [[1.6856, 0.0, 0.0], [0.0, 1.6856, -0.0], [0.0, -0.0, 0.0959]], "total_site_moment_bohr_magnetons": 0.0, "start_made_by": "relaxation in the learned potential PET-OMat", "start_angstrom": {"symbols": ["Cu", "Cu", "Cu", "Cu", "Cu", "Cu", "Cu", "Cu", "Cu", "Cu", "Cu", "Cu", "Cu", "Cu", "Cu", "Cu", "Cu", "Cu", "Cu", "Cu", "Cu", "Zn", "Cu", "Cu", "Cu", "Cu", "Cu", "Cu", "Cu", "Cu", "Cu", "Cu", "Cu", "Cu", "Cu", "Cu", "Cu", "Cu", "Cu", "Cu", "Cu", "Cu", "Cu", "Cu", "Cu", "Cu", "Cu", "Cu", "Cu", "Cu", "Cu", "Cu", "Cu", "Cu", "Cu", "Cu", "Cu", "Cu", "Cu", "Cu", "Cu", "Cu", "Cu", "Cu", "Cu", "Cu", "Cu", "Cu", "Cu", "Cu", "Cu", "Cu", "Cu", "Cu", "Cu", "Cu", "Cu", "Cu", "Cu", "Cu", "Cu", "Cu", "Cu", "Cu", "Cu", "Cu", "Cu", "Cu", "Cu", "Cu", "Cu", "Cu", "Cu", "Cu", "Cu", "Cu", "Cu", "Cu", "Cu", "Cu"], "cell": [[7.587539, -2.52918, 0.0], [2.52918, 7.587539, 0.0], [0.0, 0.0, 18.470154]], "positions": [[7.262139, 2.407285, 14.943959], [2.288796, 2.346454, 14.943959], [2.276703, 4.948557, 14.722163], [9.852149, 5.02148, 14.943959], [7.409013, -0.098445, 14.943114], [8.619277, 3.666014, 16.67665], [3.521668, 3.701921, 16.67665], [6.052433, 1.134581, 16.67502], [1.012113, 1.154788, 16.747029], [8.617606, 1.174412, 16.67665], [9.853204, 4.94216, 0.008328], [7.324823, -0.09814, 0.007759], [7.341459, 2.408339, 0.008328], [2.287741, 2.425774, 0.008328], [2.276703, 4.948557, 0.008639], [1.012113, 1.154788, 1.743186], [8.610512, 1.170075, 1.807662], [8.61494, 3.673107, 1.807662], [3.526005, 3.694827, 1.807662], [6.048506, 1.136187, 1.81376], [2.286549, 2.323716, 3.557184], [2.276703, 4.948557, 3.779921], [4.783852, 2.49053, 3.553996], [7.406215, -0.087772, 3.553996], [7.239401, 2.409531, 3.557184], [8.145486, 2.113561, 12.789142], [2.582519, 3.229802, 12.789142], [9.558426, 4.138133, 12.789142], [6.524532, 0.197491, 12.789456], [1.012113, 1.154788, 13.012361], [2.276703, 4.948557, 10.985779], [4.326536, 3.433388, 11.057224], [6.320537, 1.940868, 11.057656], [8.349073, 0.369544, 11.057224], [7.814409, 3.934546, 11.057224], [6.58919, 0.147948, 9.255383], [1.012113, 1.154788, 9.255117], [8.079747, 2.161731, 9.254985], [2.534349, 3.164062, 9.254985], [9.606596, 4.203872, 9.254985], [8.34776, 0.368686, 7.453938], [2.757254, 1.402674, 7.452801], [2.276703, 4.948557, 7.523249], [4.327394, 3.432075, 7.453938], [6.318358, 1.938826, 7.452801], [2.57764, 3.218618, 5.724719], [9.563305, 4.149317, 5.724719], [6.525059, 0.195225, 5.714428], [1.012113, 1.154788, 5.494824], [8.134303, 2.11844, 5.724719], [2.202752, -0.121159, 14.943114], [7.346419, 4.874606, 14.943114], [4.805882, -0.109802, 14.721138], [4.794526, 2.493328, 14.943114], [4.878806, 4.96065, 14.943959], [3.561499, 1.136748, 16.67502], [6.050266, -1.356353, 16.67502], [3.523339, 6.193522, 16.67665], [6.070472, 3.683967, 16.747029], [6.088512, 6.233353, 16.67502], [4.79422, 2.409138, 0.007759], [4.799486, 4.959595, 0.008328], [2.286942, -0.121465, 0.007759], [7.346725, 4.958796, 0.007759], [4.805882, -0.109802, 0.008229], [6.070472, 3.683967, 1.743186], [6.092439, 6.231747, 1.81376], [3.559893, 1.132821, 1.81376], [6.051872, -1.352426, 1.81376], [3.530433, 6.197859, 1.807662], [7.357093, 4.877404, 3.553996], [4.805882, -0.109802, 3.77753], [9.854396, 5.044218, 3.557184], [4.901544, 4.958403, 3.557184], [2.20555, -0.131833, 3.553996], [3.087233, -0.417096, 12.789456], [7.642356, 5.759087, 12.789456], [4.498589, 1.608847, 12.789456], [3.995459, 5.254373, 12.789142], [6.070472, 3.683967, 13.012361], [4.805882, -0.109802, 10.986892], [6.856553, -1.624456, 11.057656], [3.791872, 6.998391, 11.057224], [5.820408, 5.427066, 11.057656], [2.755212, 1.404852, 11.057656], [4.061198, 5.206203, 9.254985], [6.070472, 3.683967, 9.255117], [3.022575, -0.367553, 9.255383], [7.592813, 5.694429, 9.255383], [4.548132, 1.673506, 9.255383], [5.822586, 5.429109, 7.452801], [7.813551, 3.935859, 7.453938], [4.805882, -0.109802, 7.520692], [6.854511, -1.622278, 7.452801], [3.793185, 6.999248, 7.453938], [7.640089, 5.75856, 5.714428], [4.500856, 1.609375, 5.714428], [4.006642, 5.249494, 5.724719], [6.070472, 3.683967, 5.494824], [3.086705, -0.414829, 5.714428]]}, "relaxed_by_dft_angstrom": {"symbols": ["Cu", "Cu", "Cu", "Cu", "Cu", "Cu", "Cu", "Cu", "Cu", "Cu", "Cu", "Cu", "Cu", "Cu", "Cu", "Cu", "Cu", "Cu", "Cu", "Cu", "Cu", "Zn", "Cu", "Cu", "Cu", "Cu", "Cu", "Cu", "Cu", "Cu", "Cu", "Cu", "Cu", "Cu", "Cu", "Cu", "Cu", "Cu", "Cu", "Cu", "Cu", "Cu", "Cu", "Cu", "Cu", "Cu", "Cu", "Cu", "Cu", "Cu", "Cu", "Cu", "Cu", "Cu", "Cu", "Cu", "Cu", "Cu", "Cu", "Cu", "Cu", "Cu", "Cu", "Cu", "Cu", "Cu", "Cu", "Cu", "Cu", "Cu", "Cu", "Cu", "Cu", "Cu", "Cu", "Cu", "Cu", "Cu", "Cu", "Cu", "Cu", "Cu", "Cu", "Cu", "Cu", "Cu", "Cu", "Cu", "Cu", "Cu", "Cu", "Cu", "Cu", "Cu", "Cu", "Cu", "Cu", "Cu", "Cu", "Cu"], "cell": [[7.587539, -2.52918, 0.0], [2.52918, 7.587539, 0.0], [0.0, 0.0, 18.470154]], "positions": [[7.262139, 2.407284, 14.943959], [2.288796, 2.346454, 14.943959], [2.276703, 4.948557, 14.722163], [9.852149, 5.02148, 14.943959], [7.409013, -0.098446, 14.943114], [8.619277, 3.666013, 16.67665], [3.521668, 3.701921, 16.67665], [6.052433, 1.134581, 16.67502], [1.012113, 1.154788, 16.747029], [8.617606, 1.174412, 16.67665], [9.853204, 4.94216, 0.008328], [7.324823, -0.09814, 0.007759], [7.341459, 2.408339, 0.008328], [2.287741, 2.425774, 0.008328], [2.276703, 4.948557, 0.008639], [1.012113, 1.154788, 1.743186], [8.610512, 1.170075, 1.807662], [8.61494, 3.673107, 1.807662], [3.526005, 3.694827, 1.807662], [6.048506, 1.136187, 1.81376], [2.286549, 2.323716, 3.557184], [2.276703, 4.948557, 3.779921], [4.783852, 2.49053, 3.553996], [7.406215, -0.087772, 3.553996], [7.239401, 2.409531, 3.557184], [8.145486, 2.113561, 12.789142], [2.582519, 3.229801, 12.789142], [9.558426, 4.138133, 12.789142], [6.524532, 0.197491, 12.789456], [1.012113, 1.154788, 13.012361], [2.276703, 4.948557, 10.985779], [4.326536, 3.433388, 11.057224], [6.320537, 1.940868, 11.057656], [8.349073, 0.369544, 11.057224], [7.814409, 3.934546, 11.057224], [6.58919, 0.147948, 9.255383], [1.012113, 1.154788, 9.255117], [8.079747, 2.161731, 9.254985], [2.534349, 3.164062, 9.254985], [9.606596, 4.203872, 9.254985], [8.34776, 0.368686, 7.453938], [2.757254, 1.402674, 7.452801], [2.276703, 4.948557, 7.523249], [4.327394, 3.432075, 7.453938], [6.318358, 1.938826, 7.452801], [2.57764, 3.218618, 5.724719], [9.563305, 4.149316, 5.724719], [6.525059, 0.195224, 5.714428], [1.012113, 1.154788, 5.494824], [8.134303, 2.11844, 5.724719], [2.202752, -0.121159, 14.943114], [7.346419, 4.874606, 14.943114], [4.805882, -0.109802, 14.721138], [4.794526, 2.493328, 14.943114], [4.878806, 4.96065, 14.943959], [3.561499, 1.136748, 16.67502], [6.050266, -1.356353, 16.67502], [3.523339, 6.193522, 16.67665], [6.070472, 3.683967, 16.747029], [6.088512, 6.233353, 16.67502], [4.79422, 2.409138, 0.007759], [4.799486, 4.959595, 0.008328], [2.286942, -0.121465, 0.007759], [7.346725, 4.958796, 0.007759], [4.805882, -0.109802, 0.008229], [6.070472, 3.683967, 1.743186], [6.092439, 6.231747, 1.81376], [3.559893, 1.132821, 1.81376], [6.051872, -1.352426, 1.81376], [3.530433, 6.197859, 1.807662], [7.357093, 4.877404, 3.553996], [4.805882, -0.109802, 3.77753], [9.854396, 5.044218, 3.557184], [4.901544, 4.958403, 3.557184], [2.20555, -0.131833, 3.553996], [3.087233, -0.417096, 12.789456], [7.642356, 5.759087, 12.789456], [4.498589, 1.608847, 12.789456], [3.995459, 5.254373, 12.789142], [6.070472, 3.683967, 13.012361], [4.805882, -0.109802, 10.986892], [6.856553, -1.624457, 11.057656], [3.791872, 6.99839, 11.057224], [5.820408, 5.427066, 11.057656], [2.755212, 1.404852, 11.057656], [4.061198, 5.206203, 9.254985], [6.070472, 3.683967, 9.255117], [3.022575, -0.367553, 9.255383], [7.592813, 5.694429, 9.255383], [4.548132, 1.673505, 9.255383], [5.822586, 5.429108, 7.452801], [7.813551, 3.935859, 7.453938], [4.805882, -0.109802, 7.520692], [6.854511, -1.622278, 7.452801], [3.793185, 6.999248, 7.453938], [7.640089, 5.75856, 5.714428], [4.500856, 1.609375, 5.714428], [4.006642, 5.249494, 5.724719], [6.070472, 3.683967, 5.494824], [3.086705, -0.414829, 5.714428]]}}, {"cell": "Σ5(100) twist boundary with one Zn", "site": "in place of one Cu, 0.1 Å from site 1, with like sites only 2.35 Å apart, 10 neighbours at 2.37–2.66 Å and the next at 3.12", "energy_from_the_grain_eV": -0.074, "k_mesh": [4, 4, 2], "energy_eV": -659811.3205534103, "stress_GPa": [[1.6859, -0.0083, 0.0005], [-0.0083, 1.6831, -0.0895], [0.0005, -0.0895, 0.1038]], "total_site_moment_bohr_magnetons": 0.0, "start_made_by": "relaxation in the learned potential PET-OMat", "start_angstrom": {"symbols": ["Cu", "Cu", "Cu", "Cu", "Cu", "Cu", "Cu", "Cu", "Cu", "Cu", "Cu", "Cu", "Cu", "Cu", "Cu", "Cu", "Cu", "Cu", "Cu", "Cu", "Cu", "Cu", "Cu", "Cu", "Cu", "Cu", "Cu", "Cu", "Cu", "Cu", "Cu", "Cu", "Cu", "Cu", "Cu", "Cu", "Cu", "Cu", "Cu", "Cu", "Cu", "Cu", "Cu", "Cu", "Cu", "Cu", "Cu", "Cu", "Cu", "Cu", "Cu", "Cu", "Cu", "Zn", "Cu", "Cu", "Cu", "Cu", "Cu", "Cu", "Cu", "Cu", "Cu", "Cu", "Cu", "Cu", "Cu", "Cu", "Cu", "Cu", "Cu", "Cu", "Cu", "Cu", "Cu", "Cu", "Cu", "Cu", "Cu", "Cu", "Cu", "Cu", "Cu", "Cu", "Cu", "Cu", "Cu", "Cu", "Cu", "Cu", "Cu", "Cu", "Cu", "Cu", "Cu", "Cu", "Cu", "Cu", "Cu", "Cu"], "cell": [[7.587539, -2.52918, 0.0], [2.52918, 7.587539, 0.0], [0.0, 0.0, 18.470154]], "positions": [[7.286256, 2.442196, 14.956943], [2.24686, 2.394979, 14.961916], [2.290243, 4.969671, 14.724219], [9.852278, 5.049605, 14.938438], [7.390361, -0.065693, 14.946829], [8.628129, 3.698435, 16.690634], [3.518478, 3.74984, 16.684292], [6.050758, 1.163894, 16.687969], [1.000499, 1.188531, 16.76191], [8.609712, 1.207416, 16.696366], [9.852274, 4.972183, 0.023829], [7.321945, -0.065778, 0.026659], [7.340099, 2.442597, 0.020928], [2.285818, 2.463635, 0.022002], [2.278666, 4.98512, 0.023265], [1.0069, 1.186058, 1.755505], [8.615291, 1.208244, 1.819782], [8.620866, 3.698389, 1.824922], [3.523069, 3.736188, 1.825631], [6.049392, 1.16905, 1.829406], [2.281409, 2.377949, 3.54611], [2.280429, 4.962171, 3.779857], [4.78667, 2.52323, 3.567788], [7.410795, -0.059894, 3.562111], [7.264679, 2.445596, 3.552278], [8.14921, 2.067757, 12.798493], [2.584428, 3.187383, 12.776456], [9.560605, 4.109663, 12.793615], [6.527322, 0.151014, 12.773544], [1.013114, 1.14018, 13.008388], [2.271987, 4.914475, 10.979144], [4.328185, 3.395801, 11.04207], [6.328278, 1.905718, 11.050255], [8.351217, 0.335878, 11.045451], [7.82097, 3.899495, 11.052036], [6.589666, 0.113851, 9.24674], [1.013532, 1.119217, 9.245309], [8.080796, 2.128768, 9.245208], [2.535144, 3.128772, 9.246396], [9.608422, 4.168793, 9.245357], [8.350704, 0.337248, 7.446334], [2.758208, 1.369874, 7.440725], [2.273496, 4.916322, 7.513761], [4.329412, 3.398277, 7.448694], [6.322469, 1.907729, 7.441305], [2.587159, 3.199884, 5.716302], [9.561191, 4.109833, 5.706614], [6.522036, 0.155638, 5.720914], [1.01724, 1.141905, 5.489569], [8.143552, 2.071431, 5.699542], [2.209135, -0.059271, 14.954347], [7.355206, 4.898851, 14.955023], [4.803496, -0.117269, 14.720454], [4.773677, 2.538848, 14.906883], [4.90233, 5.043588, 14.929381], [3.552514, 1.175997, 16.691648], [6.051379, -1.328836, 16.688255], [3.529393, 6.234363, 16.681165], [6.071022, 3.723866, 16.753773], [6.091954, 6.272741, 16.693845], [4.792583, 2.447588, 0.020708], [4.797608, 4.996722, 0.020222], [2.281233, -0.085909, 0.024234], [7.347762, 4.989448, 0.024072], [4.804856, -0.074466, 0.02263], [6.065072, 3.715676, 1.753977], [6.086636, 6.266571, 1.820965], [3.561225, 1.171205, 1.823266], [6.051164, -1.32336, 1.826435], [3.522182, 6.226318, 1.830223], [7.340252, 4.906057, 3.546805], [4.80894, -0.094949, 3.778152], [9.845451, 5.051891, 3.567474], [4.882303, 4.998676, 3.562708], [2.206693, -0.083339, 3.553325], [3.075421, -0.468754, 12.801957], [7.643071, 5.729016, 12.780702], [4.50439, 1.563949, 12.764236], [3.988752, 5.201734, 12.769811], [6.092152, 3.674373, 12.992173], [4.801996, -0.149911, 10.977297], [6.858747, -1.661706, 11.046432], [3.789995, 6.961925, 11.053974], [5.820671, 5.394441, 11.044626], [2.752183, 1.362257, 11.050344], [4.05919, 5.172446, 9.245832], [6.074262, 3.648871, 9.246513], [3.019779, -0.402353, 9.246361], [7.594531, 5.657814, 9.244931], [4.549587, 1.637849, 9.247927], [5.821617, 5.395691, 7.446667], [7.816498, 3.898584, 7.439275], [4.802195, -0.141765, 7.515028], [6.857822, -1.659244, 7.446513], [3.793031, 6.967115, 7.439705], [7.64386, 5.729241, 5.716214], [4.503422, 1.580786, 5.707544], [3.993718, 5.21397, 5.721757], [6.075282, 3.670056, 5.490061], [3.085381, -0.456383, 5.700333]]}, "relaxed_by_dft_angstrom": {"symbols": ["Cu", "Cu", "Cu", "Cu", "Cu", "Cu", "Cu", "Cu", "Cu", "Cu", "Cu", "Cu", "Cu", "Cu", "Cu", "Cu", "Cu", "Cu", "Cu", "Cu", "Cu", "Cu", "Cu", "Cu", "Cu", "Cu", "Cu", "Cu", "Cu", "Cu", "Cu", "Cu", "Cu", "Cu", "Cu", "Cu", "Cu", "Cu", "Cu", "Cu", "Cu", "Cu", "Cu", "Cu", "Cu", "Cu", "Cu", "Cu", "Cu", "Cu", "Cu", "Cu", "Cu", "Zn", "Cu", "Cu", "Cu", "Cu", "Cu", "Cu", "Cu", "Cu", "Cu", "Cu", "Cu", "Cu", "Cu", "Cu", "Cu", "Cu", "Cu", "Cu", "Cu", "Cu", "Cu", "Cu", "Cu", "Cu", "Cu", "Cu", "Cu", "Cu", "Cu", "Cu", "Cu", "Cu", "Cu", "Cu", "Cu", "Cu", "Cu", "Cu", "Cu", "Cu", "Cu", "Cu", "Cu", "Cu", "Cu", "Cu"], "cell": [[7.587539, -2.52918, 0.0], [2.52918, 7.587539, 0.0], [0.0, 0.0, 18.470154]], "positions": [[7.286256, 2.442196, 14.956943], [2.24686, 2.394979, 14.961916], [2.290243, 4.969671, 14.724219], [9.852278, 5.049605, 14.938438], [7.390361, -0.065693, 14.946829], [8.628129, 3.698435, 16.690634], [3.518478, 3.74984, 16.684292], [6.050758, 1.163894, 16.687969], [1.000499, 1.188531, 16.76191], [8.609712, 1.207416, 16.696366], [9.852274, 4.972183, 0.023829], [7.321945, -0.065778, 0.026659], [7.340099, 2.442597, 0.020928], [2.285818, 2.463635, 0.022002], [2.278666, 4.98512, 0.023265], [1.0069, 1.186058, 1.755505], [8.615291, 1.208244, 1.819782], [8.620866, 3.698389, 1.824922], [3.523069, 3.736188, 1.825631], [6.049392, 1.16905, 1.829406], [2.281409, 2.377949, 3.54611], [2.280429, 4.962171, 3.779857], [4.78667, 2.52323, 3.567788], [7.410795, -0.059894, 3.562111], [7.264679, 2.445596, 3.552278], [8.14921, 2.067757, 12.798493], [2.584428, 3.187383, 12.776456], [9.560605, 4.109663, 12.793615], [6.527322, 0.151014, 12.773544], [1.013114, 1.14018, 13.008388], [2.271987, 4.914475, 10.979144], [4.328185, 3.395801, 11.04207], [6.328278, 1.905718, 11.050255], [8.351217, 0.335878, 11.045451], [7.82097, 3.899495, 11.052036], [6.589666, 0.113851, 9.24674], [1.013532, 1.119217, 9.245309], [8.080796, 2.128768, 9.245208], [2.535144, 3.128772, 9.246396], [9.608422, 4.168793, 9.245357], [8.350704, 0.337248, 7.446334], [2.758208, 1.369874, 7.440725], [2.273496, 4.916322, 7.513761], [4.329412, 3.398277, 7.448694], [6.322469, 1.907729, 7.441305], [2.587159, 3.199884, 5.716302], [9.561191, 4.109833, 5.706614], [6.522036, 0.155638, 5.720914], [1.01724, 1.141905, 5.489569], [8.143552, 2.071431, 5.699542], [2.209135, -0.059271, 14.954347], [7.355206, 4.898851, 14.955023], [4.803496, -0.117269, 14.720454], [4.773677, 2.538848, 14.906883], [4.90233, 5.043588, 14.929381], [3.552514, 1.175997, 16.691648], [6.051379, -1.328836, 16.688255], [3.529393, 6.234363, 16.681165], [6.071022, 3.723866, 16.753773], [6.091954, 6.272741, 16.693845], [4.792583, 2.447588, 0.020708], [4.797608, 4.996722, 0.020222], [2.281233, -0.085909, 0.024234], [7.347762, 4.989448, 0.024072], [4.804856, -0.074466, 0.02263], [6.065072, 3.715676, 1.753977], [6.086636, 6.266571, 1.820965], [3.561225, 1.171205, 1.823266], [6.051164, -1.32336, 1.826435], [3.522182, 6.226318, 1.830223], [7.340252, 4.906057, 3.546805], [4.80894, -0.094949, 3.778152], [9.845451, 5.051891, 3.567474], [4.882303, 4.998676, 3.562708], [2.206693, -0.083339, 3.553325], [3.075421, -0.468754, 12.801957], [7.643071, 5.729016, 12.780702], [4.50439, 1.563949, 12.764236], [3.988752, 5.201734, 12.769811], [6.092152, 3.674373, 12.992173], [4.801996, -0.149911, 10.977297], [6.858747, -1.661706, 11.046432], [3.789995, 6.961925, 11.053974], [5.820671, 5.394441, 11.044626], [2.752183, 1.362257, 11.050344], [4.05919, 5.172446, 9.245832], [6.074262, 3.648871, 9.246513], [3.019779, -0.402353, 9.246361], [7.594531, 5.657814, 9.244931], [4.549587, 1.637849, 9.247927], [5.821617, 5.395691, 7.446667], [7.816498, 3.898584, 7.439275], [4.802195, -0.141765, 7.515028], [6.857822, -1.659244, 7.446513], [3.793031, 6.967115, 7.439705], [7.64386, 5.729241, 5.716214], [4.503422, 1.580786, 5.707544], [3.993718, 5.21397, 5.721757], [6.075282, 3.670056, 5.490061], [3.085381, -0.456383, 5.700333]]}}, {"cell": "Σ5(100) twist boundary with one Zn", "site": "in place of one Cu, 0.0 Å from site 3, with like sites only 2.49 Å apart, 12 neighbours at 2.48–2.65 Å and the next at 3.51", "energy_from_the_grain_eV": -0.026, "k_mesh": [4, 4, 2], "energy_eV": -659811.2725695098, "stress_GPa": [[1.6911, -0.0074, 0.0295], [-0.0074, 1.6949, -0.0022], [0.0295, -0.0022, 0.0938]], "total_site_moment_bohr_magnetons": 0.0, "start_made_by": "relaxation in the learned potential PET-OMat", "start_angstrom": {"symbols": ["Cu", "Cu", "Cu", "Cu", "Cu", "Cu", "Cu", "Cu", "Cu", "Cu", "Cu", "Cu", "Cu", "Cu", "Cu", "Cu", "Cu", "Cu", "Cu", "Cu", "Cu", "Cu", "Cu", "Cu", "Cu", "Cu", "Cu", "Cu", "Cu", "Cu", "Cu", "Cu", "Cu", "Cu", "Cu", "Cu", "Cu", "Cu", "Cu", "Cu", "Cu", "Cu", "Cu", "Cu", "Cu", "Cu", "Cu", "Cu", "Cu", "Cu", "Cu", "Cu", "Cu", "Cu", "Cu", "Zn", "Cu", "Cu", "Cu", "Cu", "Cu", "Cu", "Cu", "Cu", "Cu", "Cu", "Cu", "Cu", "Cu", "Cu", "Cu", "Cu", "Cu", "Cu", "Cu", "Cu", "Cu", "Cu", "Cu", "Cu", "Cu", "Cu", "Cu", "Cu", "Cu", "Cu", "Cu", "Cu", "Cu", "Cu", "Cu", "Cu", "Cu", "Cu", "Cu", "Cu", "Cu", "Cu", "Cu", "Cu"], "cell": [[7.587539, -2.52918, 0.0], [2.52918, 7.587539, 0.0], [0.0, 0.0, 18.470154]], "positions": [[7.269167, 2.410781, 14.941873], [2.279091, 2.35652, 14.934112], [2.27897, 4.953559, 14.718616], [9.836024, 5.028468, 14.939216], [7.406143, -0.093293, 14.941004], [8.616241, 3.670128, 16.68217], [3.523854, 3.717422, 16.679088], [6.069876, 1.137805, 16.682322], [0.99503, 1.159581, 16.751602], [8.621174, 1.180609, 16.681741], [9.846493, 4.944509, 0.021486], [7.325517, -0.095191, 0.022416], [7.345243, 2.410458, 0.022431], [2.281899, 2.437963, 0.027129], [2.276193, 4.954935, 0.020531], [1.008321, 1.158517, 1.754857], [8.616509, 1.180336, 1.828957], [8.618454, 3.668657, 1.8268], [3.521267, 3.707066, 1.826208], [6.053537, 1.136542, 1.827459], [2.287221, 2.350582, 3.556261], [2.275841, 4.949901, 3.783304], [4.792256, 2.495675, 3.559272], [7.40784, -0.09634, 3.559384], [7.259847, 2.409677, 3.561414], [8.148174, 2.109693, 12.784656], [2.587208, 3.228504, 12.780033], [9.562381, 4.135594, 12.783539], [6.527644, 0.192876, 12.781417], [1.011521, 1.156006, 13.005752], [2.279045, 4.946507, 10.979337], [4.329918, 3.431038, 11.049368], [6.323374, 1.937745, 11.050677], [8.351623, 0.36713, 11.050786], [7.817513, 3.931163, 11.050575], [6.591806, 0.145771, 9.248256], [1.0135, 1.152179, 9.248576], [8.081992, 2.159319, 9.248456], [2.53599, 3.161514, 9.248496], [9.60823, 4.201358, 9.248508], [8.350927, 0.36687, 7.446603], [2.757035, 1.401351, 7.445711], [2.277706, 4.946093, 7.517629], [4.327532, 3.430181, 7.446107], [6.321576, 1.938251, 7.445414], [2.582513, 3.225979, 5.714065], [9.559349, 4.137002, 5.71368], [6.525865, 0.194286, 5.714283], [1.01348, 1.153936, 5.4904], [8.14652, 2.110778, 5.714158], [2.180721, -0.128194, 14.927527], [7.3394, 4.873676, 14.941901], [4.814489, -0.121261, 14.705263], [4.803248, 2.505602, 14.929078], [4.876003, 4.963654, 14.940263], [3.563194, 1.13275, 16.669822], [6.042768, -1.355832, 16.681474], [3.515509, 6.201139, 16.681567], [6.071773, 3.681864, 16.752633], [6.079858, 6.217928, 16.682044], [4.800283, 2.41853, 0.029827], [4.795572, 4.961222, 0.021248], [2.274188, -0.124821, 0.027993], [7.344034, 4.956728, 0.021842], [4.809691, -0.11414, 0.026745], [6.071654, 3.687904, 1.75886], [6.086514, 6.233961, 1.826142], [3.56044, 1.139154, 1.826186], [6.049246, -1.355768, 1.829195], [3.519919, 6.19561, 1.829399], [7.347101, 4.877271, 3.560269], [4.805646, -0.108404, 3.782187], [9.852647, 5.02341, 3.560254], [4.878885, 4.964512, 3.560488], [2.204338, -0.116384, 3.55744], [3.0894, -0.419544, 12.78283], [7.644136, 5.753029, 12.78347], [4.501535, 1.605215, 12.781529], [3.999091, 5.250652, 12.781967], [6.075044, 3.683095, 13.002747], [4.807673, -0.113343, 10.979427], [6.857698, -1.627597, 11.050054], [3.794049, 6.996258, 11.051517], [5.822992, 5.425072, 11.049427], [2.757324, 1.402397, 11.050627], [4.062564, 5.203803, 9.248242], [6.072841, 3.681181, 9.247905], [3.023083, -0.369839, 9.248404], [7.594566, 5.691222, 9.2476], [4.550069, 1.671526, 9.248878], [5.82135, 5.424809, 7.44649], [7.815929, 3.931544, 7.44573], [4.806401, -0.111525, 7.516688], [6.857585, -1.626709, 7.44579], [3.792565, 6.995986, 7.445552], [7.642061, 5.757524, 5.715163], [4.49979, 1.606435, 5.712409], [3.994933, 5.249496, 5.715676], [6.071404, 3.683668, 5.492103], [3.086211, -0.420922, 5.711914]]}, "relaxed_by_dft_angstrom": {"symbols": ["Cu", "Cu", "Cu", "Cu", "Cu", "Cu", "Cu", "Cu", "Cu", "Cu", "Cu", "Cu", "Cu", "Cu", "Cu", "Cu", "Cu", "Cu", "Cu", "Cu", "Cu", "Cu", "Cu", "Cu", "Cu", "Cu", "Cu", "Cu", "Cu", "Cu", "Cu", "Cu", "Cu", "Cu", "Cu", "Cu", "Cu", "Cu", "Cu", "Cu", "Cu", "Cu", "Cu", "Cu", "Cu", "Cu", "Cu", "Cu", "Cu", "Cu", "Cu", "Cu", "Cu", "Cu", "Cu", "Zn", "Cu", "Cu", "Cu", "Cu", "Cu", "Cu", "Cu", "Cu", "Cu", "Cu", "Cu", "Cu", "Cu", "Cu", "Cu", "Cu", "Cu", "Cu", "Cu", "Cu", "Cu", "Cu", "Cu", "Cu", "Cu", "Cu", "Cu", "Cu", "Cu", "Cu", "Cu", "Cu", "Cu", "Cu", "Cu", "Cu", "Cu", "Cu", "Cu", "Cu", "Cu", "Cu", "Cu", "Cu"], "cell": [[7.587539, -2.52918, 0.0], [2.52918, 7.587539, 0.0], [0.0, 0.0, 18.470154]], "positions": [[7.269167, 2.410781, 14.941873], [2.279091, 2.35652, 14.934112], [2.27897, 4.953559, 14.718616], [9.836024, 5.028468, 14.939216], [7.406143, -0.093293, 14.941004], [8.616241, 3.670128, 16.68217], [3.523854, 3.717422, 16.679088], [6.069876, 1.137805, 16.682322], [0.99503, 1.159581, 16.751602], [8.621174, 1.180609, 16.681741], [9.846493, 4.944509, 0.021486], [7.325517, -0.095191, 0.022416], [7.345243, 2.410458, 0.022431], [2.281899, 2.437963, 0.027129], [2.276193, 4.954935, 0.020531], [1.008321, 1.158517, 1.754857], [8.616509, 1.180336, 1.828957], [8.618454, 3.668657, 1.8268], [3.521267, 3.707066, 1.826208], [6.053537, 1.136542, 1.827459], [2.287221, 2.350582, 3.556261], [2.275841, 4.949901, 3.783304], [4.792256, 2.495675, 3.559272], [7.40784, -0.09634, 3.559384], [7.259847, 2.409677, 3.561414], [8.148174, 2.109693, 12.784656], [2.587208, 3.228504, 12.780033], [9.562381, 4.135594, 12.783539], [6.527644, 0.192876, 12.781417], [1.011521, 1.156006, 13.005752], [2.279045, 4.946507, 10.979337], [4.329918, 3.431038, 11.049368], [6.323374, 1.937745, 11.050677], [8.351623, 0.36713, 11.050786], [7.817513, 3.931163, 11.050575], [6.591806, 0.145771, 9.248256], [1.0135, 1.152179, 9.248576], [8.081992, 2.159319, 9.248456], [2.53599, 3.161514, 9.248496], [9.60823, 4.201358, 9.248508], [8.350927, 0.36687, 7.446603], [2.757035, 1.401351, 7.445711], [2.277706, 4.946093, 7.517629], [4.327532, 3.430181, 7.446107], [6.321576, 1.938251, 7.445414], [2.582513, 3.225979, 5.714065], [9.559349, 4.137002, 5.71368], [6.525865, 0.194286, 5.714283], [1.01348, 1.153936, 5.4904], [8.14652, 2.110778, 5.714158], [2.180721, -0.128194, 14.927527], [7.3394, 4.873676, 14.941901], [4.814489, -0.121261, 14.705263], [4.803248, 2.505602, 14.929078], [4.876003, 4.963654, 14.940263], [3.563194, 1.13275, 16.669822], [6.042768, -1.355832, 16.681474], [3.515509, 6.201139, 16.681567], [6.071773, 3.681864, 16.752633], [6.079858, 6.217928, 16.682044], [4.800283, 2.41853, 0.029827], [4.795572, 4.961222, 0.021248], [2.274188, -0.124821, 0.027993], [7.344034, 4.956728, 0.021842], [4.809691, -0.11414, 0.026745], [6.071654, 3.687904, 1.75886], [6.086514, 6.233961, 1.826142], [3.56044, 1.139154, 1.826186], [6.049246, -1.355768, 1.829195], [3.519919, 6.19561, 1.829399], [7.347101, 4.877271, 3.560269], [4.805646, -0.108404, 3.782187], [9.852647, 5.02341, 3.560254], [4.878885, 4.964512, 3.560488], [2.204338, -0.116384, 3.55744], [3.0894, -0.419544, 12.78283], [7.644136, 5.753029, 12.78347], [4.501535, 1.605215, 12.781529], [3.999091, 5.250652, 12.781967], [6.075044, 3.683095, 13.002747], [4.807673, -0.113343, 10.979427], [6.857698, -1.627597, 11.050054], [3.794049, 6.996258, 11.051517], [5.822992, 5.425072, 11.049427], [2.757324, 1.402397, 11.050627], [4.062564, 5.203803, 9.248242], [6.072841, 3.681181, 9.247905], [3.023083, -0.369839, 9.248404], [7.594566, 5.691222, 9.2476], [4.550069, 1.671526, 9.248878], [5.82135, 5.424809, 7.44649], [7.815929, 3.931544, 7.44573], [4.806401, -0.111525, 7.516688], [6.857585, -1.626709, 7.44579], [3.792565, 6.995986, 7.445552], [7.642061, 5.757524, 5.715163], [4.49979, 1.606435, 5.712409], [3.994933, 5.249496, 5.715676], [6.071404, 3.683668, 5.492103], [3.086211, -0.420922, 5.711914]]}}], "run_times": ["r²SCAN equation of state in the DFT code (1 atoms): 16 s on 16 vCPUs (Intel Xeon).", "vibrations with the learned potential PET-OMat (108 atoms): 66 s on 16 vCPUs (Intel Xeon).", "search for sites, and vibrations, with the learned potential PET-OMat, 4 runs (88 to 108 atoms): 132 to 206 s each on 16 vCPUs (AMD EPYC, Intel Xeon).", "r²SCAN relaxation, 15 runs (88 to 108 atoms): 35 to 989 s each on 16 vCPUs (AMD EPYC, Intel Xeon).", "search for the boundary's structure with the learned potential PET-OMat, 3 runs (88 to 100 atoms): 44 to 54 s each on 16 vCPUs (Intel Xeon)."]}